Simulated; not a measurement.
{"series": "Quadrupole couplings: added H atoms in amorphous In–Zn oxide (In:Zn = 1:5)", "what_changes": "the site", "about": "These values are gathered from the members' own records, and the series may have further members that aren't given here. A pair of members is compared in the methods that have both. The methods disagree on it if two put it in opposite orders, each by more than any stated margin, and it's otherwise too close to tell if one is within that margin. Signs are counted likewise. A percentage is null where the mean size is within the margin. Agreement between methods doesn't show that they're right.", "quantities": [{"quantity": "the size of ²H's C_Q at an H on metal at charge −1, in MHz", "methods_and_checks": ["Plane-wave PAW DFT in VASP 6.6.1, with the potentials In_d, Ga_d_GW, Zn, O and H, at 450 eV, in a periodic amorphous cell of about 72 metal atoms, made self-consistent at the one k-point (¼, ¼, ¼). Each run begins with a rough one in PBEsol, which in a charged cell gives a BRMIX warning, as it starts from neutral atoms. Every run is a single point at a structure that r²SCAN relaxed in our DFT code, in a cell that a learned potential had quenched. A defect's structure is a minimum from a search about one site. It needn't be the lowest there, nor its charge the stable one. The cell has one defect for about 100 O, and a uniform background cancels any charge. Its O are matched to the perfect film's by the least movement, which also names any vacant site, and a distance from the defect is from the nearest of that site and its H. r²SCAN and LAK are meta-GGAs, and HSE06 is a screened hybrid. A quadrupole coupling, as NMR sees it, is C_Q = eQV_zz/h, where V_zz is the largest principal value in size of the electric field gradient at the nucleus, with the atoms at rest and no spin. η is that tensor's asymmetry, from 0 to 1, and near 1 the sign of C_Q means little. Q is 2.85783 for ²H, −25.58 for ¹⁷O, 772 for ¹¹⁵In, 107 for ⁷¹Ga and 122 for ⁶⁷Zn, in mb (Pyykkö, Mol. Phys. 116, 1328, 2018), the last good to 8%. The cores are frozen, so their polarisation is left out. The atoms described are any H, any hydroxyl's O, the nearest metal to any H on metal and, where electrons are trapped, the nearby metal or pair of metals whose spheres gain most s electrons in r²SCAN. Beside an H, those must also match the metals that hold the electrons in our DFT code. If that leaves no O or no metal, the most changed one is added, which is that within 4 Å whose 1s level the defect moves most, up or down. In, Ga and Zn count as bonded to O within 2.65, 2.35 and 2.5 Å, and to H within 2.45, 2.2 and 2.25, and H to O within 1.3. Against PySCF's r²SCAN with all electrons in 11 small molecules, the gradients at In, Ga and Zn were on average 10 to 12% too small with the usual potentials, and 2 to 4% with semicore ones, which free the next s and p shells. With either they were about 4% too small at O, and 3% too large at H. In four cells of amorphous InGaZnO₄, semicore potentials raised In's by 10%, Ga's by 9% and Zn's by 4%. No value here is corrected for that. In five defects' cells with the usual potentials, a cutoff of 600 eV or four k-points moved an element's in r²SCAN by under 1% on average. No larger cell was tried, and no second code has repeated a film. Against seven measured couplings of Zn, Ga and O in crystalline oxides and hydroxides, r²SCAN's median miss was 20%, which misses our bar of 15%, LAK's 20% and HSE06's 18%. r²SCAN's were 20 to 26% too small at three Ga, 43% at the one Zn, and up to 17% too large at three O. With semicore potentials, which we tried afterwards, its median miss was 18%. We found none at In or H, or in a film."], "members": [{"member": "cell 1, site 129, H 150 (InZn)", "note": "Its form is of a sort that usually isn't the lowest at this charge.", "r²SCAN": 0.048, "LAK": 0.05, "HSE06": 0.05}, {"member": "cell 1, site 131, H 150 (Zn2)", "note": "Its form is of a sort that usually isn't the lowest at this charge.", "r²SCAN": 0.048, "LAK": 0.05, "HSE06": 0.051}, {"member": "cell 1, site 141, H 150 (Zn2)", "note": "Its form is of a sort that usually isn't the lowest at this charge.", "r²SCAN": 0.066, "LAK": 0.067, "HSE06": 0.069}, {"member": "cell 1, site 148, H 150 (Zn2)", "note": "Its form is of a sort that usually isn't the lowest at this charge.", "r²SCAN": 0.077, "LAK": 0.079, "HSE06": 0.081}, {"member": "cell 2, site 101, H 150 (Zn2)", "note": "Its form lies over another that a wider search found at its site. Its form is of a sort that usually isn't the lowest at this charge.", "r²SCAN": 0.059, "LAK": 0.061, "HSE06": 0.063}, {"member": "cell 2, site 101, from a later search, H 150 (Zn2)", "note": "Its form is of a sort that usually isn't the lowest at this charge.", "r²SCAN": 0.045, "LAK": 0.046, "HSE06": 0.046}, {"member": "cell 2, site 143, H 150 (Zn2)", "note": "Its form is of a sort that usually isn't the lowest at this charge.", "r²SCAN": 0.047, "LAK": 0.048, "HSE06": 0.048}, {"member": "cell 2, site 79, H 150 (Zn2)", "note": "Its form is of a sort that usually isn't the lowest at this charge.", "r²SCAN": 0.05, "LAK": 0.052, "HSE06": 0.051}, {"member": "cell 2, site 94, H 150 (Zn2)", "note": "Its form is of a sort that usually isn't the lowest at this charge.", "r²SCAN": 0.065, "LAK": 0.067, "HSE06": 0.066}, {"member": "cell 3, site 128, H 150 (InZn)", "note": "Its form is of a sort that usually isn't the lowest at this charge.", "r²SCAN": 0.067, "LAK": 0.069, "HSE06": 0.069}, {"member": "cell 3, site 145, H 150 (Zn2)", "note": "Its form leaves a lasting rearrangement of the film. Its form is of a sort that usually isn't the lowest at this charge.", "r²SCAN": 0.05, "LAK": 0.052, "HSE06": 0.051}, {"member": "cell 3, site 78, H 150 (Zn3)", "note": "Its form is of a sort that usually isn't the lowest at this charge.", "r²SCAN": 0.048, "LAK": 0.049, "HSE06": 0.049}, {"member": "cell 3, site 88, H 150 (Zn3)", "note": "Its form leaves a lasting rearrangement of the film. Its form is of a sort that usually isn't the lowest at this charge.", "r²SCAN": 0.058, "LAK": 0.06, "HSE06": 0.059}, {"member": "cell 4, site 113, H 150 (Zn3)", "note": "Its form is of a sort that usually isn't the lowest at this charge.", "r²SCAN": 0.057, "LAK": 0.058, "HSE06": 0.058}, {"member": "cell 4, site 115, H 150 (Zn2)", "note": "Its form is of a sort that usually isn't the lowest at this charge.", "r²SCAN": 0.072, "LAK": 0.074, "HSE06": 0.074}, {"member": "cell 4, site 76, H 150 (Zn3)", "note": "Its form is of a sort that usually isn't the lowest at this charge.", "r²SCAN": 0.066, "LAK": 0.067, "HSE06": 0.068}, {"member": "cell 4, site 79, H 150 (InZn2)", "note": "Its form leaves a lasting rearrangement of the film. Its form is of a sort that usually isn't the lowest at this charge.", "r²SCAN": 0.077, "LAK": 0.079, "HSE06": 0.079}, {"member": "cell 5, site 104, H 150 (InZn)", "note": "Its form leaves a lasting rearrangement of the film. Its form is of a sort that usually isn't the lowest at this charge.", "r²SCAN": 0.061, "LAK": 0.063, "HSE06": 0.064}, {"member": "cell 5, site 147, H 150 (In)", "note": "Its form leaves a lasting rearrangement of the film. Its form is of a sort that usually isn't the lowest at this charge.", "r²SCAN": 0.047, "LAK": 0.048, "HSE06": 0.047}, {"member": "cell 5, site 81, H 150 (Zn3)", "note": "Its form is of a sort that usually isn't the lowest at this charge.", "r²SCAN": 0.048, "LAK": 0.05, "HSE06": 0.05}, {"member": "cell 6, site 103, H 150 (Zn2)", "note": "Its form leaves a lasting rearrangement of the film. Its form is of a sort that usually isn't the lowest at this charge. Its form relaxes to another structure in HSE06.", "r²SCAN": 0.061, "LAK": 0.062, "HSE06": 0.063}, {"member": "cell 6, site 120, H 150 (Zn3)", "note": "Its form is of a sort that usually isn't the lowest at this charge.", "r²SCAN": 0.054, "LAK": 0.055, "HSE06": 0.056}, {"member": "cell 6, site 72, H 150 (InZn)", "note": "Its form is of a sort that usually isn't the lowest at this charge.", "r²SCAN": 0.057, "LAK": 0.058, "HSE06": 0.059}, {"member": "cell 6, site 99, H 150 (Zn2)", "note": "Its form is of a sort that usually isn't the lowest at this charge.", "r²SCAN": 0.057, "LAK": 0.058, "HSE06": 0.059}], "agreement": {"margin": 0.002, "all methods": {"on_each_member's_sign": {"agree": 24, "disagree": 0}, "on_each_pair's_order": {"agree": 227, "disagree": 0, "too_close_to_tell": 49}}, "LAK against r²SCAN": {"on_each_member's_sign": {"agree": 24, "disagree": 0}, "on_each_pair's_order": {"agree": 229, "disagree": 0, "too_close_to_tell": 47}, "mean_difference": 0.00154, "mean_absolute_difference_as_percent_of_the_mean_size": 2.7, "mean_absolute_difference_in_changes_between_members_as_percent_of_their_mean_size": 4.7}, "HSE06 against r²SCAN": {"on_each_member's_sign": {"agree": 24, "disagree": 0}, "on_each_pair's_order": {"agree": 228, "disagree": 0, "too_close_to_tell": 48}, "mean_difference": 0.00187, "mean_absolute_difference_as_percent_of_the_mean_size": 3.2, "mean_absolute_difference_in_changes_between_members_as_percent_of_their_mean_size": 9.7}}}, {"quantity": "the size of ²H's C_Q at a hydroxyl's H at charge −1 (with two electrons trapped on metals), in MHz", "methods_and_checks": ["Plane-wave PAW DFT in VASP 6.6.1, with the potentials In_d, Ga_d_GW, Zn, O and H, at 450 eV, in a periodic amorphous cell of about 72 metal atoms, made self-consistent at the one k-point (¼, ¼, ¼). Each run begins with a rough one in PBEsol, which in a charged cell gives a BRMIX warning, as it starts from neutral atoms. Every run is a single point at a structure that r²SCAN relaxed in our DFT code, in a cell that a learned potential had quenched. A defect's structure is a minimum from a search about one site. It needn't be the lowest there, nor its charge the stable one. The cell has one defect for about 100 O, and a uniform background cancels any charge. Its O are matched to the perfect film's by the least movement, which also names any vacant site, and a distance from the defect is from the nearest of that site and its H. r²SCAN and LAK are meta-GGAs, and HSE06 is a screened hybrid. A quadrupole coupling, as NMR sees it, is C_Q = eQV_zz/h, where V_zz is the largest principal value in size of the electric field gradient at the nucleus, with the atoms at rest and no spin. η is that tensor's asymmetry, from 0 to 1, and near 1 the sign of C_Q means little. Q is 2.85783 for ²H, −25.58 for ¹⁷O, 772 for ¹¹⁵In, 107 for ⁷¹Ga and 122 for ⁶⁷Zn, in mb (Pyykkö, Mol. Phys. 116, 1328, 2018), the last good to 8%. The cores are frozen, so their polarisation is left out. The atoms described are any H, any hydroxyl's O, the nearest metal to any H on metal and, where electrons are trapped, the nearby metal or pair of metals whose spheres gain most s electrons in r²SCAN. Beside an H, those must also match the metals that hold the electrons in our DFT code. If that leaves no O or no metal, the most changed one is added, which is that within 4 Å whose 1s level the defect moves most, up or down. In, Ga and Zn count as bonded to O within 2.65, 2.35 and 2.5 Å, and to H within 2.45, 2.2 and 2.25, and H to O within 1.3. Against PySCF's r²SCAN with all electrons in 11 small molecules, the gradients at In, Ga and Zn were on average 10 to 12% too small with the usual potentials, and 2 to 4% with semicore ones, which free the next s and p shells. With either they were about 4% too small at O, and 3% too large at H. In four cells of amorphous InGaZnO₄, semicore potentials raised In's by 10%, Ga's by 9% and Zn's by 4%. No value here is corrected for that. In five defects' cells with the usual potentials, a cutoff of 600 eV or four k-points moved an element's in r²SCAN by under 1% on average. No larger cell was tried, and no second code has repeated a film. Against seven measured couplings of Zn, Ga and O in crystalline oxides and hydroxides, r²SCAN's median miss was 20%, which misses our bar of 15%, LAK's 20% and HSE06's 18%. r²SCAN's were 20 to 26% too small at three Ga, 43% at the one Zn, and up to 17% too large at three O. With semicore potentials, which we tried afterwards, its median miss was 18%. We found none at In or H, or in a film."], "members": [{"member": "cell 1, site 129, H 150 (Zn3)", "note": "Its form is of a sort that in HSE06 is almost never as stable as charge +1, except in Ga-rich films with no In.", "r²SCAN": 0.262, "LAK": 0.26, "HSE06": 0.264}, {"member": "cell 1, site 131, H 150 (Zn2)", "note": "Its form is shallow in r²SCAN, and may ionise in a larger cell. Its form leaves a lasting rearrangement of the film. Its form is of a sort that in HSE06 is almost never as stable as charge +1, except in Ga-rich films with no In.", "r²SCAN": 0.3, "LAK": 0.301, "HSE06": 0.302}, {"member": "cell 1, site 141, H 150 (InZn)", "note": "Its form is shallow in r²SCAN, and may ionise in a larger cell. Its form is of a sort that in HSE06 is almost never as stable as charge +1, except in Ga-rich films with no In.", "r²SCAN": 0.199, "LAK": 0.197, "HSE06": 0.2}, {"member": "cell 1, site 148, H 150 (Zn3)", "note": "Its form leaves a lasting rearrangement of the film. Its form lies over another that a wider search found at its site. Its form is of a sort that in HSE06 is almost never as stable as charge +1, except in Ga-rich films with no In.", "r²SCAN": 0.145, "LAK": 0.14, "HSE06": 0.145}, {"member": "cell 2, site 101, H 150 (InZn2)", "note": "Its form is shallow in r²SCAN, and may ionise in a larger cell. Its form lies over another that a wider search found at its site. Its form is of a sort that in HSE06 is almost never as stable as charge +1, except in Ga-rich films with no In.", "r²SCAN": 0.279, "LAK": 0.279, "HSE06": 0.281}, {"member": "cell 2, site 143, H 150 (InZn2)", "note": "Its form is shallow in r²SCAN, and may ionise in a larger cell. Its form leaves a lasting rearrangement of the film. Its form is of a sort that in HSE06 is almost never as stable as charge +1, except in Ga-rich films with no In.", "r²SCAN": 0.154, "LAK": 0.149, "HSE06": 0.153}, {"member": "cell 2, site 79, H 150 (InZn2)", "note": "Its form is shallow in r²SCAN, and may ionise in a larger cell. Its form is of a sort that in HSE06 is almost never as stable as charge +1, except in Ga-rich films with no In.", "r²SCAN": 0.256, "LAK": 0.256, "HSE06": 0.259}, {"member": "cell 2, site 94, H 150 (Zn3)", "note": "Its form is shallow in r²SCAN, and may ionise in a larger cell. Its form is of a sort that in HSE06 is almost never as stable as charge +1, except in Ga-rich films with no In.", "r²SCAN": 0.179, "LAK": 0.176, "HSE06": 0.18}, {"member": "cell 3, site 128, H 150 (InZn2)", "note": "Its form is shallow in r²SCAN, and may ionise in a larger cell. Its form leaves a lasting rearrangement of the film. Its form lies over another that a wider search found at its site. Its form is of a sort that in HSE06 is almost never as stable as charge +1, except in Ga-rich films with no In.", "r²SCAN": 0.171, "LAK": 0.169, "HSE06": 0.171}, {"member": "cell 3, site 145, H 150 (Zn3)", "note": "Its form is shallow in r²SCAN, and may ionise in a larger cell. Its form leaves a lasting rearrangement of the film. Its form is of a sort that in HSE06 is almost never as stable as charge +1, except in Ga-rich films with no In.", "r²SCAN": 0.259, "LAK": 0.258, "HSE06": 0.26}, {"member": "cell 3, site 78, H 150 (Zn3)", "note": "Its form leaves a lasting rearrangement of the film. Its form lies over another that a wider search found at its site. Its form is of a sort that in HSE06 is almost never as stable as charge +1, except in Ga-rich films with no In.", "r²SCAN": 0.28, "LAK": 0.279, "HSE06": 0.282}, {"member": "cell 3, site 88, H 150 (Zn3)", "note": "Its form is shallow in r²SCAN, and may ionise in a larger cell. Its form lies over another that a wider search found at its site. Its form is of a sort that in HSE06 is almost never as stable as charge +1, except in Ga-rich films with no In.", "r²SCAN": 0.189, "LAK": 0.186, "HSE06": 0.189}, {"member": "cell 4, site 113, H 150 (Zn3)", "note": "Its form leaves a lasting rearrangement of the film. Its form is of a sort that in HSE06 is almost never as stable as charge +1, except in Ga-rich films with no In.", "r²SCAN": 0.197, "LAK": 0.195, "HSE06": 0.198}, {"member": "cell 4, site 115, H 150 (Zn2)", "note": "Its form is shallow in r²SCAN, and may ionise in a larger cell. Its form is of a sort that in HSE06 is almost never as stable as charge +1, except in Ga-rich films with no In.", "r²SCAN": 0.148, "LAK": 0.143, "HSE06": 0.146}, {"member": "cell 4, site 76, H 150 (InZn2)", "note": "Its form is shallow in r²SCAN, and may ionise in a larger cell. Its form is of a sort that in HSE06 is almost never as stable as charge +1, except in Ga-rich films with no In.", "r²SCAN": 0.176, "LAK": 0.172, "HSE06": 0.176}, {"member": "cell 4, site 79, H 150 (Zn3)", "note": "Its form is shallow in r²SCAN, and may ionise in a larger cell. Its form leaves a lasting rearrangement of the film. Its form is of a sort that in HSE06 is almost never as stable as charge +1, except in Ga-rich films with no In.", "r²SCAN": 0.259, "LAK": 0.258, "HSE06": 0.26}, {"member": "cell 5, site 104, H 150 (Zn3)", "note": "Its form is shallow in r²SCAN, and may ionise in a larger cell. Its form is of a sort that in HSE06 is almost never as stable as charge +1, except in Ga-rich films with no In.", "r²SCAN": 0.274, "LAK": 0.274, "HSE06": 0.276}, {"member": "cell 5, site 147, H 150 (InZn2)", "note": "Its form is of a sort that in HSE06 is almost never as stable as charge +1, except in Ga-rich films with no In.", "r²SCAN": 0.244, "LAK": 0.242, "HSE06": 0.245}, {"member": "cell 5, site 81, H 150 (Zn3)", "note": "Its form is shallow in r²SCAN, and may ionise in a larger cell. Its form is of a sort that in HSE06 is almost never as stable as charge +1, except in Ga-rich films with no In.", "r²SCAN": 0.214, "LAK": 0.21, "HSE06": 0.215}, {"member": "cell 5, site 98, H 150 (In2Zn)", "note": "Its form is shallow in r²SCAN, and may ionise in a larger cell. Its form leaves a lasting rearrangement of the film. Its form is of a sort that in HSE06 is almost never as stable as charge +1, except in Ga-rich films with no In.", "r²SCAN": 0.232, "LAK": 0.231, "HSE06": 0.234}, {"member": "cell 6, site 103, H 150 (Zn3)", "note": "Its form is shallow in r²SCAN, and may ionise in a larger cell. Its form leaves a lasting rearrangement of the film. Its form is of a sort that in HSE06 is almost never as stable as charge +1, except in Ga-rich films with no In.", "r²SCAN": 0.258, "LAK": 0.257, "HSE06": 0.259}, {"member": "cell 6, site 120, H 150 (InZn2)", "note": "Its form is shallow in r²SCAN, and may ionise in a larger cell. Its form leaves a lasting rearrangement of the film. Its form is of a sort that in HSE06 is almost never as stable as charge +1, except in Ga-rich films with no In.", "r²SCAN": 0.207, "LAK": 0.204, "HSE06": 0.208}, {"member": "cell 6, site 72, H 150 (InZn2)", "note": "Its form is shallow in r²SCAN, and may ionise in a larger cell. Its form is of a sort that in HSE06 is almost never as stable as charge +1, except in Ga-rich films with no In.", "r²SCAN": 0.19, "LAK": 0.187, "HSE06": 0.19}, {"member": "cell 6, site 99, H 150 (Zn2)", "note": "Its form is shallow in r²SCAN, and may ionise in a larger cell. Its form is of a sort that in HSE06 is almost never as stable as charge +1, except in Ga-rich films with no In.", "r²SCAN": 0.202, "LAK": 0.2, "HSE06": 0.202}], "agreement": {"margin": 0.002, "all methods": {"on_each_member's_sign": {"agree": 24, "disagree": 0}, "on_each_pair's_order": {"agree": 263, "disagree": 0, "too_close_to_tell": 13}}, "LAK against r²SCAN": {"on_each_member's_sign": {"agree": 24, "disagree": 0}, "on_each_pair's_order": {"agree": 265, "disagree": 0, "too_close_to_tell": 11}, "mean_difference": -0.00213, "mean_absolute_difference_as_percent_of_the_mean_size": 1.0, "mean_absolute_difference_in_changes_between_members_as_percent_of_their_mean_size": 3.6}, "HSE06 against r²SCAN": {"on_each_member's_sign": {"agree": 24, "disagree": 0}, "on_each_pair's_order": {"agree": 265, "disagree": 0, "too_close_to_tell": 11}, "mean_difference": 0.000875, "mean_absolute_difference_as_percent_of_the_mean_size": 0.5, "mean_absolute_difference_in_changes_between_members_as_percent_of_their_mean_size": 2.3}}}, {"quantity": "the size of ²H's C_Q at a hydroxyl's H at charge +1, in MHz", "methods_and_checks": ["Plane-wave PAW DFT in VASP 6.6.1, with the potentials In_d, Ga_d_GW, Zn, O and H, at 450 eV, in a periodic amorphous cell of about 72 metal atoms, made self-consistent at the one k-point (¼, ¼, ¼). Each run begins with a rough one in PBEsol, which in a charged cell gives a BRMIX warning, as it starts from neutral atoms. Every run is a single point at a structure that r²SCAN relaxed in our DFT code, in a cell that a learned potential had quenched. A defect's structure is a minimum from a search about one site. It needn't be the lowest there, nor its charge the stable one. The cell has one defect for about 100 O, and a uniform background cancels any charge. Its O are matched to the perfect film's by the least movement, which also names any vacant site, and a distance from the defect is from the nearest of that site and its H. r²SCAN and LAK are meta-GGAs, and HSE06 is a screened hybrid. A quadrupole coupling, as NMR sees it, is C_Q = eQV_zz/h, where V_zz is the largest principal value in size of the electric field gradient at the nucleus, with the atoms at rest and no spin. η is that tensor's asymmetry, from 0 to 1, and near 1 the sign of C_Q means little. Q is 2.85783 for ²H, −25.58 for ¹⁷O, 772 for ¹¹⁵In, 107 for ⁷¹Ga and 122 for ⁶⁷Zn, in mb (Pyykkö, Mol. Phys. 116, 1328, 2018), the last good to 8%. The cores are frozen, so their polarisation is left out. The atoms described are any H, any hydroxyl's O, the nearest metal to any H on metal and, where electrons are trapped, the nearby metal or pair of metals whose spheres gain most s electrons in r²SCAN. Beside an H, those must also match the metals that hold the electrons in our DFT code. If that leaves no O or no metal, the most changed one is added, which is that within 4 Å whose 1s level the defect moves most, up or down. In, Ga and Zn count as bonded to O within 2.65, 2.35 and 2.5 Å, and to H within 2.45, 2.2 and 2.25, and H to O within 1.3. Against PySCF's r²SCAN with all electrons in 11 small molecules, the gradients at In, Ga and Zn were on average 10 to 12% too small with the usual potentials, and 2 to 4% with semicore ones, which free the next s and p shells. With either they were about 4% too small at O, and 3% too large at H. In four cells of amorphous InGaZnO₄, semicore potentials raised In's by 10%, Ga's by 9% and Zn's by 4%. No value here is corrected for that. In five defects' cells with the usual potentials, a cutoff of 600 eV or four k-points moved an element's in r²SCAN by under 1% on average. No larger cell was tried, and no second code has repeated a film. Against seven measured couplings of Zn, Ga and O in crystalline oxides and hydroxides, r²SCAN's median miss was 20%, which misses our bar of 15%, LAK's 20% and HSE06's 18%. r²SCAN's were 20 to 26% too small at three Ga, 43% at the one Zn, and up to 17% too large at three O. With semicore potentials, which we tried afterwards, its median miss was 18%. We found none at In or H, or in a film."], "members": [{"member": "cell 1, site 129, H 150 (Zn3)", "r²SCAN": 0.256, "LAK": 0.256, "HSE06": 0.257}, {"member": "cell 1, site 131, H 150 (Zn3)", "note": "Its form leaves a lasting rearrangement of the film. Its form lies over another that a wider search found at its site.", "r²SCAN": 0.293, "LAK": 0.293, "HSE06": 0.294}, {"member": "cell 1, site 131, from a later search, H 150 (Zn2)", "note": "Its form leaves a lasting rearrangement of the film. Its form lies over another that a wider search found at its site.", "r²SCAN": 0.24, "LAK": 0.239, "HSE06": 0.24}, {"member": "cell 1, site 141, H 150 (InZn2)", "note": "Its form leaves a lasting rearrangement of the film.", "r²SCAN": 0.218, "LAK": 0.217, "HSE06": 0.219}, {"member": "cell 1, site 148, H 150 (Zn3)", "note": "Its form leaves a lasting rearrangement of the film. Its form lies over another that a wider search found at its site.", "r²SCAN": 0.281, "LAK": 0.281, "HSE06": 0.283}, {"member": "cell 1, site 148, from a later search, H 150 (Zn3)", "note": "Its form leaves a lasting rearrangement of the film.", "r²SCAN": 0.281, "LAK": 0.28, "HSE06": 0.282}, {"member": "cell 2, site 101, H 150 (Zn3)", "r²SCAN": 0.279, "LAK": 0.279, "HSE06": 0.28}, {"member": "cell 2, site 143, H 150 (Zn3)", "note": "Its form leaves a lasting rearrangement of the film.", "r²SCAN": 0.299, "LAK": 0.3, "HSE06": 0.301}, {"member": "cell 2, site 79, H 150 (Zn3)", "r²SCAN": 0.143, "LAK": 0.138, "HSE06": 0.142}, {"member": "cell 2, site 94, H 150 (Zn3)", "note": "Its form leaves a lasting rearrangement of the film. Its form lies over another that a wider search found at its site.", "r²SCAN": 0.301, "LAK": 0.302, "HSE06": 0.304}, {"member": "cell 3, site 128, H 150 (InZn2)", "note": "Its form leaves a lasting rearrangement of the film.", "r²SCAN": 0.202, "LAK": 0.199, "HSE06": 0.202}, {"member": "cell 3, site 145, H 150 (Zn3)", "note": "Its form lies over another that a wider search found at its site.", "r²SCAN": 0.306, "LAK": 0.307, "HSE06": 0.31}, {"member": "cell 3, site 78, H 150 (InZn2)", "note": "Its form lies over another that a wider search found at its site.", "r²SCAN": 0.272, "LAK": 0.271, "HSE06": 0.274}, {"member": "cell 3, site 88, H 150 (Zn3)", "note": "Its form leaves a lasting rearrangement of the film. Its form lies over another that a wider search found at its site.", "r²SCAN": 0.145, "LAK": 0.14, "HSE06": 0.144}, {"member": "cell 3, site 88, from a later search, H 150 (Zn3)", "r²SCAN": 0.169, "LAK": 0.167, "HSE06": 0.169}, {"member": "cell 4, site 113, H 150 (Zn3)", "r²SCAN": 0.129, "LAK": 0.123, "HSE06": 0.128}, {"member": "cell 4, site 115, H 150 (InZn2)", "note": "Its form leaves a lasting rearrangement of the film.", "r²SCAN": 0.252, "LAK": 0.251, "HSE06": 0.253}, {"member": "cell 4, site 76, H 150 (InZn2)", "r²SCAN": 0.147, "LAK": 0.143, "HSE06": 0.146}, {"member": "cell 4, site 79, H 150 (Zn3)", "r²SCAN": 0.174, "LAK": 0.169, "HSE06": 0.173}, {"member": "cell 5, site 104, H 150 (Zn3)", "r²SCAN": 0.204, "LAK": 0.202, "HSE06": 0.205}, {"member": "cell 5, site 147, H 150 (In2Zn)", "r²SCAN": 0.166, "LAK": 0.163, "HSE06": 0.166}, {"member": "cell 5, site 81, H 150 (Zn3)", "note": "Its form leaves a lasting rearrangement of the film. Its form lies over another that a wider search found at its site.", "r²SCAN": 0.19, "LAK": 0.187, "HSE06": 0.19}, {"member": "cell 5, site 98, H 150 (Zn3)", "r²SCAN": 0.16, "LAK": 0.156, "HSE06": 0.16}, {"member": "cell 6, site 103, H 150 (Zn3)", "note": "Its form leaves a lasting rearrangement of the film.", "r²SCAN": 0.233, "LAK": 0.232, "HSE06": 0.235}, {"member": "cell 6, site 120, H 150 (Zn3)", "r²SCAN": 0.208, "LAK": 0.206, "HSE06": 0.209}, {"member": "cell 6, site 72, H 150 (InZn2)", "r²SCAN": 0.216, "LAK": 0.213, "HSE06": 0.217}, {"member": "cell 6, site 99, H 150 (Zn3)", "r²SCAN": 0.273, "LAK": 0.272, "HSE06": 0.274}], "agreement": {"margin": 0.002, "all methods": {"on_each_member's_sign": {"agree": 27, "disagree": 0}, "on_each_pair's_order": {"agree": 341, "disagree": 0, "too_close_to_tell": 10}}, "LAK against r²SCAN": {"on_each_member's_sign": {"agree": 27, "disagree": 0}, "on_each_pair's_order": {"agree": 341, "disagree": 0, "too_close_to_tell": 10}, "mean_difference": -0.00189, "mean_absolute_difference_as_percent_of_the_mean_size": 0.9, "mean_absolute_difference_in_changes_between_members_as_percent_of_their_mean_size": 3.5}, "HSE06 against r²SCAN": {"on_each_member's_sign": {"agree": 27, "disagree": 0}, "on_each_pair's_order": {"agree": 342, "disagree": 0, "too_close_to_tell": 9}, "mean_difference": 0.000741, "mean_absolute_difference_as_percent_of_the_mean_size": 0.5, "mean_absolute_difference_in_changes_between_members_as_percent_of_their_mean_size": 2.1}}}, {"quantity": "the size of ¹¹⁵In's C_Q at a metal with a share of the trapped electrons at charge −1 (with two electrons trapped on metals), in MHz", "methods_and_checks": ["Plane-wave PAW DFT in VASP 6.6.1, with the potentials In_d, Ga_d_GW, Zn, O and H, at 450 eV, in a periodic amorphous cell of about 72 metal atoms, made self-consistent at the one k-point (¼, ¼, ¼). Each run begins with a rough one in PBEsol, which in a charged cell gives a BRMIX warning, as it starts from neutral atoms. Every run is a single point at a structure that r²SCAN relaxed in our DFT code, in a cell that a learned potential had quenched. A defect's structure is a minimum from a search about one site. It needn't be the lowest there, nor its charge the stable one. The cell has one defect for about 100 O, and a uniform background cancels any charge. Its O are matched to the perfect film's by the least movement, which also names any vacant site, and a distance from the defect is from the nearest of that site and its H. r²SCAN and LAK are meta-GGAs, and HSE06 is a screened hybrid. A quadrupole coupling, as NMR sees it, is C_Q = eQV_zz/h, where V_zz is the largest principal value in size of the electric field gradient at the nucleus, with the atoms at rest and no spin. η is that tensor's asymmetry, from 0 to 1, and near 1 the sign of C_Q means little. Q is 2.85783 for ²H, −25.58 for ¹⁷O, 772 for ¹¹⁵In, 107 for ⁷¹Ga and 122 for ⁶⁷Zn, in mb (Pyykkö, Mol. Phys. 116, 1328, 2018), the last good to 8%. The cores are frozen, so their polarisation is left out. The atoms described are any H, any hydroxyl's O, the nearest metal to any H on metal and, where electrons are trapped, the nearby metal or pair of metals whose spheres gain most s electrons in r²SCAN. Beside an H, those must also match the metals that hold the electrons in our DFT code. If that leaves no O or no metal, the most changed one is added, which is that within 4 Å whose 1s level the defect moves most, up or down. In, Ga and Zn count as bonded to O within 2.65, 2.35 and 2.5 Å, and to H within 2.45, 2.2 and 2.25, and H to O within 1.3. Against PySCF's r²SCAN with all electrons in 11 small molecules, the gradients at In, Ga and Zn were on average 10 to 12% too small with the usual potentials, and 2 to 4% with semicore ones, which free the next s and p shells. With either they were about 4% too small at O, and 3% too large at H. In four cells of amorphous InGaZnO₄, semicore potentials raised In's by 10%, Ga's by 9% and Zn's by 4%. No value here is corrected for that. In five defects' cells with the usual potentials, a cutoff of 600 eV or four k-points moved an element's in r²SCAN by under 1% on average. No larger cell was tried, and no second code has repeated a film. Against seven measured couplings of Zn, Ga and O in crystalline oxides and hydroxides, r²SCAN's median miss was 20%, which misses our bar of 15%, LAK's 20% and HSE06's 18%. r²SCAN's were 20 to 26% too small at three Ga, 43% at the one Zn, and up to 17% too large at three O. With semicore potentials, which we tried afterwards, its median miss was 18%. We found none at In or H, or in a film."], "members": [{"member": "cell 1, site 129, In 3 (3 O)", "note": "Its form is of a sort that in HSE06 is almost never as stable as charge +1, except in Ga-rich films with no In.", "r²SCAN": 304.0, "LAK": 315.0, "HSE06": 330.0}, {"member": "cell 1, site 131, In 2 (3 O)", "note": "Its form is shallow in r²SCAN, and may ionise in a larger cell. Its form leaves a lasting rearrangement of the film. Its form is of a sort that in HSE06 is almost never as stable as charge +1, except in Ga-rich films with no In.", "r²SCAN": 322.0, "LAK": 331.0, "HSE06": 348.0}, {"member": "cell 2, site 143, In 3 (4 O)", "note": "Its form is shallow in r²SCAN, and may ionise in a larger cell. Its form leaves a lasting rearrangement of the film. Its form is of a sort that in HSE06 is almost never as stable as charge +1, except in Ga-rich films with no In.", "r²SCAN": 115.0, "LAK": 122.0, "HSE06": 128.0}, {"member": "cell 2, site 79, In 2 (4 O)", "note": "Its form is shallow in r²SCAN, and may ionise in a larger cell. Its form is of a sort that in HSE06 is almost never as stable as charge +1, except in Ga-rich films with no In.", "r²SCAN": 141.0, "LAK": 148.0, "HSE06": 155.0}, {"member": "cell 2, site 94, In 10 (3 O)", "note": "Its form is shallow in r²SCAN, and may ionise in a larger cell. Its form is of a sort that in HSE06 is almost never as stable as charge +1, except in Ga-rich films with no In.", "r²SCAN": 280.0, "LAK": 296.0, "HSE06": 304.0}, {"member": "cell 3, site 128, In 2 (3 O)", "note": "Its form is shallow in r²SCAN, and may ionise in a larger cell. Its form leaves a lasting rearrangement of the film. Its form lies over another that a wider search found at its site. Its form is of a sort that in HSE06 is almost never as stable as charge +1, except in Ga-rich films with no In.", "r²SCAN": 338.0, "LAK": 342.0, "HSE06": 358.0}, {"member": "cell 3, site 78, In 7 (3 O)", "note": "Its form leaves a lasting rearrangement of the film. Its form lies over another that a wider search found at its site. Its form is of a sort that in HSE06 is almost never as stable as charge +1, except in Ga-rich films with no In.", "r²SCAN": 408.0, "LAK": 416.0, "HSE06": 432.0}, {"member": "cell 4, site 115, In 7 (3 O)", "note": "Its form is shallow in r²SCAN, and may ionise in a larger cell. Its form is of a sort that in HSE06 is almost never as stable as charge +1, except in Ga-rich films with no In.", "r²SCAN": 225.0, "LAK": 247.0, "HSE06": 258.0}, {"member": "cell 4, site 76, In 6 (3 O)", "note": "Its form is shallow in r²SCAN, and may ionise in a larger cell. Its form is of a sort that in HSE06 is almost never as stable as charge +1, except in Ga-rich films with no In.", "r²SCAN": 374.0, "LAK": 384.0, "HSE06": 400.0}, {"member": "cell 4, site 79, In 4 (4 O)", "note": "Its form is shallow in r²SCAN, and may ionise in a larger cell. Its form leaves a lasting rearrangement of the film. Its form is of a sort that in HSE06 is almost never as stable as charge +1, except in Ga-rich films with no In.", "r²SCAN": 139.0, "LAK": 149.0, "HSE06": 153.0}, {"member": "cell 5, site 104, In 7 (4 O)", "note": "Its form is shallow in r²SCAN, and may ionise in a larger cell. Its form is of a sort that in HSE06 is almost never as stable as charge +1, except in Ga-rich films with no In.", "r²SCAN": 346.0, "LAK": 359.0, "HSE06": 377.0}, {"member": "cell 5, site 98, In 3 (5 O)", "note": "Its form is shallow in r²SCAN, and may ionise in a larger cell. Its form leaves a lasting rearrangement of the film. Its form is of a sort that in HSE06 is almost never as stable as charge +1, except in Ga-rich films with no In.", "r²SCAN": 230.0, "LAK": 245.0, "HSE06": 248.0}, {"member": "cell 6, site 103, In 11 (4 O)", "note": "Its form is shallow in r²SCAN, and may ionise in a larger cell. Its form leaves a lasting rearrangement of the film. Its form is of a sort that in HSE06 is almost never as stable as charge +1, except in Ga-rich films with no In.", "r²SCAN": 138.0, "LAK": 154.0, "HSE06": 157.0}, {"member": "cell 6, site 120, In 4 (4 O)", "note": "Its form is shallow in r²SCAN, and may ionise in a larger cell. Its form leaves a lasting rearrangement of the film. Its form is of a sort that in HSE06 is almost never as stable as charge +1, except in Ga-rich films with no In.", "r²SCAN": 311.0, "LAK": 329.0, "HSE06": 336.0}], "agreement": {"margin": 2.0, "all methods": {"on_each_member's_sign": {"agree": 14, "disagree": 0}, "on_each_pair's_order": {"agree": 86, "disagree": 2, "too_close_to_tell": 3}}, "LAK against r²SCAN": {"on_each_member's_sign": {"agree": 14, "disagree": 0}, "on_each_pair's_order": {"agree": 86, "disagree": 1, "too_close_to_tell": 4}, "mean_difference": 11.9, "mean_absolute_difference_as_percent_of_the_mean_size": 4.5, "mean_absolute_difference_in_changes_between_members_as_percent_of_their_mean_size": 5.1}, "HSE06 against r²SCAN": {"on_each_member's_sign": {"agree": 14, "disagree": 0}, "on_each_pair's_order": {"agree": 87, "disagree": 1, "too_close_to_tell": 3}, "mean_difference": 22.4, "mean_absolute_difference_as_percent_of_the_mean_size": 8.5, "mean_absolute_difference_in_changes_between_members_as_percent_of_their_mean_size": 6.4}}}, {"quantity": "the size of ¹⁷O's C_Q at a hydroxyl's O at charge +1, in MHz", "methods_and_checks": ["Plane-wave PAW DFT in VASP 6.6.1, with the potentials In_d, Ga_d_GW, Zn, O and H, at 450 eV, in a periodic amorphous cell of about 72 metal atoms, made self-consistent at the one k-point (¼, ¼, ¼). Each run begins with a rough one in PBEsol, which in a charged cell gives a BRMIX warning, as it starts from neutral atoms. Every run is a single point at a structure that r²SCAN relaxed in our DFT code, in a cell that a learned potential had quenched. A defect's structure is a minimum from a search about one site. It needn't be the lowest there, nor its charge the stable one. The cell has one defect for about 100 O, and a uniform background cancels any charge. Its O are matched to the perfect film's by the least movement, which also names any vacant site, and a distance from the defect is from the nearest of that site and its H. r²SCAN and LAK are meta-GGAs, and HSE06 is a screened hybrid. A quadrupole coupling, as NMR sees it, is C_Q = eQV_zz/h, where V_zz is the largest principal value in size of the electric field gradient at the nucleus, with the atoms at rest and no spin. η is that tensor's asymmetry, from 0 to 1, and near 1 the sign of C_Q means little. Q is 2.85783 for ²H, −25.58 for ¹⁷O, 772 for ¹¹⁵In, 107 for ⁷¹Ga and 122 for ⁶⁷Zn, in mb (Pyykkö, Mol. Phys. 116, 1328, 2018), the last good to 8%. The cores are frozen, so their polarisation is left out. The atoms described are any H, any hydroxyl's O, the nearest metal to any H on metal and, where electrons are trapped, the nearby metal or pair of metals whose spheres gain most s electrons in r²SCAN. Beside an H, those must also match the metals that hold the electrons in our DFT code. If that leaves no O or no metal, the most changed one is added, which is that within 4 Å whose 1s level the defect moves most, up or down. In, Ga and Zn count as bonded to O within 2.65, 2.35 and 2.5 Å, and to H within 2.45, 2.2 and 2.25, and H to O within 1.3. Against PySCF's r²SCAN with all electrons in 11 small molecules, the gradients at In, Ga and Zn were on average 10 to 12% too small with the usual potentials, and 2 to 4% with semicore ones, which free the next s and p shells. With either they were about 4% too small at O, and 3% too large at H. In four cells of amorphous InGaZnO₄, semicore potentials raised In's by 10%, Ga's by 9% and Zn's by 4%. No value here is corrected for that. In five defects' cells with the usual potentials, a cutoff of 600 eV or four k-points moved an element's in r²SCAN by under 1% on average. No larger cell was tried, and no second code has repeated a film. Against seven measured couplings of Zn, Ga and O in crystalline oxides and hydroxides, r²SCAN's median miss was 20%, which misses our bar of 15%, LAK's 20% and HSE06's 18%. r²SCAN's were 20 to 26% too small at three Ga, 43% at the one Zn, and up to 17% too large at three O. With semicore potentials, which we tried afterwards, its median miss was 18%. We found none at In or H, or in a film."], "members": [{"member": "cell 1, site 129, O 117 (Zn3)", "r²SCAN": 5.61, "LAK": 5.89, "HSE06": 5.69}, {"member": "cell 1, site 131, O 130 (Zn3)", "note": "Its form leaves a lasting rearrangement of the film. Its form lies over another that a wider search found at its site.", "r²SCAN": 6.28, "LAK": 6.61, "HSE06": 6.34}, {"member": "cell 1, site 131, from a later search, O 130 (Zn2)", "note": "Its form leaves a lasting rearrangement of the film. Its form lies over another that a wider search found at its site.", "r²SCAN": 5.73, "LAK": 5.59, "HSE06": 5.86}, {"member": "cell 1, site 141, O 110 (InZn2)", "note": "Its form leaves a lasting rearrangement of the film.", "r²SCAN": 4.64, "LAK": 4.82, "HSE06": 4.73}, {"member": "cell 1, site 148, O 92 (Zn3)", "note": "Its form leaves a lasting rearrangement of the film. Its form lies over another that a wider search found at its site.", "r²SCAN": 6.66, "LAK": 6.97, "HSE06": 6.73}, {"member": "cell 1, site 148, from a later search, O 92 (Zn3)", "note": "Its form leaves a lasting rearrangement of the film.", "r²SCAN": 6.63, "LAK": 6.93, "HSE06": 6.69}, {"member": "cell 2, site 101, O 140 (Zn3)", "r²SCAN": 6.36, "LAK": 6.7, "HSE06": 6.41}, {"member": "cell 2, site 143, O 93 (Zn3)", "note": "Its form leaves a lasting rearrangement of the film.", "r²SCAN": 6.87, "LAK": 7.18, "HSE06": 6.94}, {"member": "cell 2, site 79, O 117 (Zn3)", "r²SCAN": 3.23, "LAK": 3.61, "HSE06": 3.23}, {"member": "cell 2, site 94, O 94 (Zn3)", "note": "Its form leaves a lasting rearrangement of the film. Its form lies over another that a wider search found at its site.", "r²SCAN": 6.31, "LAK": 6.76, "HSE06": 6.32}, {"member": "cell 3, site 128, O 100 (InZn2)", "note": "Its form leaves a lasting rearrangement of the film.", "r²SCAN": 4.15, "LAK": 4.51, "HSE06": 4.16}, {"member": "cell 3, site 145, O 108 (Zn3)", "note": "Its form lies over another that a wider search found at its site.", "r²SCAN": 7.12, "LAK": 7.59, "HSE06": 7.19}, {"member": "cell 3, site 78, O 129 (InZn2)", "note": "Its form lies over another that a wider search found at its site.", "r²SCAN": 5.47, "LAK": 5.8, "HSE06": 5.52}, {"member": "cell 3, site 88, O 126 (Zn3)", "note": "Its form leaves a lasting rearrangement of the film. Its form lies over another that a wider search found at its site.", "r²SCAN": 2.77, "LAK": 2.94, "HSE06": 2.86}, {"member": "cell 3, site 88, from a later search, O 126 (Zn3)", "r²SCAN": 3.97, "LAK": 4.17, "HSE06": 4.07}, {"member": "cell 4, site 113, O 129 (Zn3)", "r²SCAN": 3.31, "LAK": 3.4, "HSE06": 3.37}, {"member": "cell 4, site 115, O 114 (InZn2)", "note": "Its form leaves a lasting rearrangement of the film.", "r²SCAN": 5.23, "LAK": 5.53, "HSE06": 5.25}, {"member": "cell 4, site 76, O 78 (InZn2)", "r²SCAN": 3.37, "LAK": 3.58, "HSE06": 3.42}, {"member": "cell 4, site 79, O 110 (Zn3)", "r²SCAN": 3.14, "LAK": 3.53, "HSE06": 3.17}, {"member": "cell 5, site 104, O 135 (Zn3)", "r²SCAN": 3.68, "LAK": 4.11, "HSE06": 3.69}, {"member": "cell 5, site 147, O 147 (In2Zn)", "r²SCAN": 3.63, "LAK": 3.99, "HSE06": 3.62}, {"member": "cell 5, site 81, O 81 (Zn3)", "note": "Its form leaves a lasting rearrangement of the film. Its form lies over another that a wider search found at its site.", "r²SCAN": 4.33, "LAK": 4.63, "HSE06": 4.39}, {"member": "cell 5, site 98, O 125 (Zn3)", "r²SCAN": 3.65, "LAK": 3.71, "HSE06": 3.7}, {"member": "cell 6, site 103, O 83 (Zn3)", "note": "Its form leaves a lasting rearrangement of the film.", "r²SCAN": 4.59, "LAK": 4.61, "HSE06": 4.67}, {"member": "cell 6, site 120, O 87 (Zn3)", "r²SCAN": 3.9, "LAK": 4.15, "HSE06": 4.0}, {"member": "cell 6, site 72, O 138 (InZn2)", "r²SCAN": 4.06, "LAK": 4.46, "HSE06": 4.11}, {"member": "cell 6, site 99, O 131 (Zn3)", "r²SCAN": 5.69, "LAK": 6.1, "HSE06": 5.71}], "agreement": {"margin": 0.02, "all methods": {"on_each_member's_sign": {"agree": 27, "disagree": 0}, "on_each_pair's_order": {"agree": 338, "disagree": 8, "too_close_to_tell": 5}}, "LAK against r²SCAN": {"on_each_member's_sign": {"agree": 27, "disagree": 0}, "on_each_pair's_order": {"agree": 341, "disagree": 7, "too_close_to_tell": 3}, "mean_difference": 0.277, "mean_absolute_difference_as_percent_of_the_mean_size": 6.0, "mean_absolute_difference_in_changes_between_members_as_percent_of_their_mean_size": 10.0}, "HSE06 against r²SCAN": {"on_each_member's_sign": {"agree": 27, "disagree": 0}, "on_each_pair's_order": {"agree": 347, "disagree": 0, "too_close_to_tell": 4}, "mean_difference": 0.0541, "mean_absolute_difference_as_percent_of_the_mean_size": 1.1, "mean_absolute_difference_in_changes_between_members_as_percent_of_their_mean_size": 2.5}}}, {"quantity": "the size of ¹⁷O's C_Q at the most changed O within 4 Å at charge −1, in MHz", "methods_and_checks": ["Plane-wave PAW DFT in VASP 6.6.1, with the potentials In_d, Ga_d_GW, Zn, O and H, at 450 eV, in a periodic amorphous cell of about 72 metal atoms, made self-consistent at the one k-point (¼, ¼, ¼). Each run begins with a rough one in PBEsol, which in a charged cell gives a BRMIX warning, as it starts from neutral atoms. Every run is a single point at a structure that r²SCAN relaxed in our DFT code, in a cell that a learned potential had quenched. A defect's structure is a minimum from a search about one site. It needn't be the lowest there, nor its charge the stable one. The cell has one defect for about 100 O, and a uniform background cancels any charge. Its O are matched to the perfect film's by the least movement, which also names any vacant site, and a distance from the defect is from the nearest of that site and its H. r²SCAN and LAK are meta-GGAs, and HSE06 is a screened hybrid. A quadrupole coupling, as NMR sees it, is C_Q = eQV_zz/h, where V_zz is the largest principal value in size of the electric field gradient at the nucleus, with the atoms at rest and no spin. η is that tensor's asymmetry, from 0 to 1, and near 1 the sign of C_Q means little. Q is 2.85783 for ²H, −25.58 for ¹⁷O, 772 for ¹¹⁵In, 107 for ⁷¹Ga and 122 for ⁶⁷Zn, in mb (Pyykkö, Mol. Phys. 116, 1328, 2018), the last good to 8%. The cores are frozen, so their polarisation is left out. The atoms described are any H, any hydroxyl's O, the nearest metal to any H on metal and, where electrons are trapped, the nearby metal or pair of metals whose spheres gain most s electrons in r²SCAN. Beside an H, those must also match the metals that hold the electrons in our DFT code. If that leaves no O or no metal, the most changed one is added, which is that within 4 Å whose 1s level the defect moves most, up or down. In, Ga and Zn count as bonded to O within 2.65, 2.35 and 2.5 Å, and to H within 2.45, 2.2 and 2.25, and H to O within 1.3. Against PySCF's r²SCAN with all electrons in 11 small molecules, the gradients at In, Ga and Zn were on average 10 to 12% too small with the usual potentials, and 2 to 4% with semicore ones, which free the next s and p shells. With either they were about 4% too small at O, and 3% too large at H. In four cells of amorphous InGaZnO₄, semicore potentials raised In's by 10%, Ga's by 9% and Zn's by 4%. No value here is corrected for that. In five defects' cells with the usual potentials, a cutoff of 600 eV or four k-points moved an element's in r²SCAN by under 1% on average. No larger cell was tried, and no second code has repeated a film. Against seven measured couplings of Zn, Ga and O in crystalline oxides and hydroxides, r²SCAN's median miss was 20%, which misses our bar of 15%, LAK's 20% and HSE06's 18%. r²SCAN's were 20 to 26% too small at three Ga, 43% at the one Zn, and up to 17% too large at three O. With semicore potentials, which we tried afterwards, its median miss was 18%. We found none at In or H, or in a film."], "members": [{"member": "cell 1, site 129, O 139 (In2Zn2)", "note": "Its form is of a sort that usually isn't the lowest at this charge.", "r²SCAN": 3.31, "LAK": 3.05, "HSE06": 3.52}, {"member": "cell 1, site 131, O 84 (InZn3)", "note": "Its form is of a sort that usually isn't the lowest at this charge.", "r²SCAN": 5.5, "LAK": 5.13, "HSE06": 5.74}, {"member": "cell 1, site 141, O 96 (InZn3)", "note": "Its form is of a sort that usually isn't the lowest at this charge.", "r²SCAN": 1.95, "LAK": 1.88, "HSE06": 2.0}, {"member": "cell 1, site 148, O 98 (Zn5)", "note": "Its form is of a sort that usually isn't the lowest at this charge.", "r²SCAN": 2.51, "LAK": 2.41, "HSE06": 2.55}, {"member": "cell 2, site 101, O 114 (In3Zn)", "note": "Its form lies over another that a wider search found at its site. Its form is of a sort that usually isn't the lowest at this charge.", "r²SCAN": 1.9, "LAK": 1.81, "HSE06": 2.05}, {"member": "cell 2, site 101, from a later search, O 72 (Zn4)", "note": "Its form is of a sort that usually isn't the lowest at this charge.", "r²SCAN": 2.61, "LAK": 2.49, "HSE06": 2.69}, {"member": "cell 2, site 143, O 116 (Zn4)", "note": "Its form is of a sort that usually isn't the lowest at this charge.", "r²SCAN": 2.88, "LAK": 2.81, "HSE06": 3.01}, {"member": "cell 2, site 79, O 109 (InZn2)", "note": "Its form is of a sort that usually isn't the lowest at this charge.", "r²SCAN": 2.32, "LAK": 2.3, "HSE06": 2.42}, {"member": "cell 2, site 94, O 85 (Zn3)", "note": "Its form is of a sort that usually isn't the lowest at this charge.", "r²SCAN": 3.33, "LAK": 3.2, "HSE06": 3.42}, {"member": "cell 3, site 128, O 86 (InZn3)", "note": "Its form is of a sort that usually isn't the lowest at this charge.", "r²SCAN": 1.43, "LAK": 1.34, "HSE06": 1.51}, {"member": "cell 3, site 145, O 120 (InZn4)", "note": "Its form leaves a lasting rearrangement of the film. Its form is of a sort that usually isn't the lowest at this charge.", "r²SCAN": 2.27, "LAK": 2.19, "HSE06": 2.3}, {"member": "cell 3, site 78, O 77 (Zn4)", "note": "Its form is of a sort that usually isn't the lowest at this charge.", "r²SCAN": 2.62, "LAK": 2.51, "HSE06": 2.7}, {"member": "cell 3, site 88, O 127 (Zn4)", "note": "Its form leaves a lasting rearrangement of the film. Its form is of a sort that usually isn't the lowest at this charge.", "r²SCAN": 2.52, "LAK": 2.46, "HSE06": 2.58}, {"member": "cell 4, site 113, O 131 (Zn4)", "note": "Its form is of a sort that usually isn't the lowest at this charge.", "r²SCAN": 3.83, "LAK": 3.66, "HSE06": 3.93}, {"member": "cell 4, site 115, O 111 (Zn4)", "note": "Its form is of a sort that usually isn't the lowest at this charge.", "r²SCAN": 1.42, "LAK": 1.46, "HSE06": 1.38}, {"member": "cell 4, site 76, O 78 (InZn2)", "note": "Its form is of a sort that usually isn't the lowest at this charge.", "r²SCAN": 4.4, "LAK": 4.12, "HSE06": 4.56}, {"member": "cell 4, site 79, O 148 (InZn3)", "note": "Its form leaves a lasting rearrangement of the film. Its form is of a sort that usually isn't the lowest at this charge.", "r²SCAN": 2.09, "LAK": 1.99, "HSE06": 2.13}, {"member": "cell 5, site 104, O 126 (InZn3)", "note": "Its form leaves a lasting rearrangement of the film. Its form is of a sort that usually isn't the lowest at this charge.", "r²SCAN": 3.62, "LAK": 3.49, "HSE06": 3.7}, {"member": "cell 5, site 147, O 91 (In2Zn2)", "note": "Its form leaves a lasting rearrangement of the film. Its form is of a sort that usually isn't the lowest at this charge.", "r²SCAN": 3.1, "LAK": 2.96, "HSE06": 3.21}, {"member": "cell 5, site 81, O 80 (InZn3)", "note": "Its form is of a sort that usually isn't the lowest at this charge.", "r²SCAN": 2.84, "LAK": 2.84, "HSE06": 2.88}, {"member": "cell 6, site 103, O 142 (InZn3)", "note": "Its form leaves a lasting rearrangement of the film. Its form is of a sort that usually isn't the lowest at this charge. Its form relaxes to another structure in HSE06.", "r²SCAN": 1.9, "LAK": 1.83, "HSE06": 2.01}, {"member": "cell 6, site 120, O 105 (InZn2)", "note": "Its form is of a sort that usually isn't the lowest at this charge.", "r²SCAN": 1.9, "LAK": 1.83, "HSE06": 2.0}, {"member": "cell 6, site 72, O 110 (InZn3)", "note": "Its form is of a sort that usually isn't the lowest at this charge.", "r²SCAN": 1.46, "LAK": 1.43, "HSE06": 1.47}, {"member": "cell 6, site 99, O 130 (Zn4)", "note": "Its form is of a sort that usually isn't the lowest at this charge.", "r²SCAN": 2.49, "LAK": 2.42, "HSE06": 2.51}], "agreement": {"margin": 0.02, "all methods": {"on_each_member's_sign": {"agree": 24, "disagree": 0}, "on_each_pair's_order": {"agree": 262, "disagree": 6, "too_close_to_tell": 8}}, "LAK against r²SCAN": {"on_each_member's_sign": {"agree": 24, "disagree": 0}, "on_each_pair's_order": {"agree": 266, "disagree": 2, "too_close_to_tell": 8}, "mean_difference": -0.108, "mean_absolute_difference_as_percent_of_the_mean_size": 4.2, "mean_absolute_difference_in_changes_between_members_as_percent_of_their_mean_size": 8.7}, "HSE06 against r²SCAN": {"on_each_member's_sign": {"agree": 24, "disagree": 0}, "on_each_pair's_order": {"agree": 264, "disagree": 2, "too_close_to_tell": 10}, "mean_difference": 0.0862, "mean_absolute_difference_as_percent_of_the_mean_size": 3.3, "mean_absolute_difference_in_changes_between_members_as_percent_of_their_mean_size": 6.5}}}, {"quantity": "the size of ¹⁷O's C_Q at a hydroxyl's O at charge −1 (with two electrons trapped on metals), in MHz", "methods_and_checks": ["Plane-wave PAW DFT in VASP 6.6.1, with the potentials In_d, Ga_d_GW, Zn, O and H, at 450 eV, in a periodic amorphous cell of about 72 metal atoms, made self-consistent at the one k-point (¼, ¼, ¼). Each run begins with a rough one in PBEsol, which in a charged cell gives a BRMIX warning, as it starts from neutral atoms. Every run is a single point at a structure that r²SCAN relaxed in our DFT code, in a cell that a learned potential had quenched. A defect's structure is a minimum from a search about one site. It needn't be the lowest there, nor its charge the stable one. The cell has one defect for about 100 O, and a uniform background cancels any charge. Its O are matched to the perfect film's by the least movement, which also names any vacant site, and a distance from the defect is from the nearest of that site and its H. r²SCAN and LAK are meta-GGAs, and HSE06 is a screened hybrid. A quadrupole coupling, as NMR sees it, is C_Q = eQV_zz/h, where V_zz is the largest principal value in size of the electric field gradient at the nucleus, with the atoms at rest and no spin. η is that tensor's asymmetry, from 0 to 1, and near 1 the sign of C_Q means little. Q is 2.85783 for ²H, −25.58 for ¹⁷O, 772 for ¹¹⁵In, 107 for ⁷¹Ga and 122 for ⁶⁷Zn, in mb (Pyykkö, Mol. Phys. 116, 1328, 2018), the last good to 8%. The cores are frozen, so their polarisation is left out. The atoms described are any H, any hydroxyl's O, the nearest metal to any H on metal and, where electrons are trapped, the nearby metal or pair of metals whose spheres gain most s electrons in r²SCAN. Beside an H, those must also match the metals that hold the electrons in our DFT code. If that leaves no O or no metal, the most changed one is added, which is that within 4 Å whose 1s level the defect moves most, up or down. In, Ga and Zn count as bonded to O within 2.65, 2.35 and 2.5 Å, and to H within 2.45, 2.2 and 2.25, and H to O within 1.3. Against PySCF's r²SCAN with all electrons in 11 small molecules, the gradients at In, Ga and Zn were on average 10 to 12% too small with the usual potentials, and 2 to 4% with semicore ones, which free the next s and p shells. With either they were about 4% too small at O, and 3% too large at H. In four cells of amorphous InGaZnO₄, semicore potentials raised In's by 10%, Ga's by 9% and Zn's by 4%. No value here is corrected for that. In five defects' cells with the usual potentials, a cutoff of 600 eV or four k-points moved an element's in r²SCAN by under 1% on average. No larger cell was tried, and no second code has repeated a film. Against seven measured couplings of Zn, Ga and O in crystalline oxides and hydroxides, r²SCAN's median miss was 20%, which misses our bar of 15%, LAK's 20% and HSE06's 18%. r²SCAN's were 20 to 26% too small at three Ga, 43% at the one Zn, and up to 17% too large at three O. With semicore potentials, which we tried afterwards, its median miss was 18%. We found none at In or H, or in a film."], "members": [{"member": "cell 1, site 129, O 79 (Zn3)", "note": "Its form is of a sort that in HSE06 is almost never as stable as charge +1, except in Ga-rich films with no In.", "r²SCAN": 5.56, "LAK": 5.83, "HSE06": 5.59}, {"member": "cell 1, site 131, O 133 (Zn2)", "note": "Its form is shallow in r²SCAN, and may ionise in a larger cell. Its form leaves a lasting rearrangement of the film. Its form is of a sort that in HSE06 is almost never as stable as charge +1, except in Ga-rich films with no In.", "r²SCAN": 6.98, "LAK": 7.35, "HSE06": 7.04}, {"member": "cell 1, site 141, O 133 (InZn)", "note": "Its form is shallow in r²SCAN, and may ionise in a larger cell. Its form is of a sort that in HSE06 is almost never as stable as charge +1, except in Ga-rich films with no In.", "r²SCAN": 5.86, "LAK": 5.79, "HSE06": 6.01}, {"member": "cell 1, site 148, O 90 (Zn3)", "note": "Its form leaves a lasting rearrangement of the film. Its form lies over another that a wider search found at its site. Its form is of a sort that in HSE06 is almost never as stable as charge +1, except in Ga-rich films with no In.", "r²SCAN": 3.3, "LAK": 3.31, "HSE06": 3.39}, {"member": "cell 2, site 101, O 122 (InZn2)", "note": "Its form is shallow in r²SCAN, and may ionise in a larger cell. Its form lies over another that a wider search found at its site. Its form is of a sort that in HSE06 is almost never as stable as charge +1, except in Ga-rich films with no In.", "r²SCAN": 6.59, "LAK": 7.0, "HSE06": 6.58}, {"member": "cell 2, site 143, O 123 (InZn2)", "note": "Its form is shallow in r²SCAN, and may ionise in a larger cell. Its form leaves a lasting rearrangement of the film. Its form is of a sort that in HSE06 is almost never as stable as charge +1, except in Ga-rich films with no In.", "r²SCAN": 3.17, "LAK": 3.53, "HSE06": 3.13}, {"member": "cell 2, site 79, O 136 (InZn2)", "note": "Its form is shallow in r²SCAN, and may ionise in a larger cell. Its form is of a sort that in HSE06 is almost never as stable as charge +1, except in Ga-rich films with no In.", "r²SCAN": 5.51, "LAK": 5.85, "HSE06": 5.57}, {"member": "cell 2, site 94, O 102 (Zn3)", "note": "Its form is shallow in r²SCAN, and may ionise in a larger cell. Its form is of a sort that in HSE06 is almost never as stable as charge +1, except in Ga-rich films with no In.", "r²SCAN": 4.39, "LAK": 4.7, "HSE06": 4.49}, {"member": "cell 3, site 128, O 128 (InZn2)", "note": "Its form is shallow in r²SCAN, and may ionise in a larger cell. Its form leaves a lasting rearrangement of the film. Its form lies over another that a wider search found at its site. Its form is of a sort that in HSE06 is almost never as stable as charge +1, except in Ga-rich films with no In.", "r²SCAN": 3.8, "LAK": 4.09, "HSE06": 3.85}, {"member": "cell 3, site 145, O 84 (Zn3)", "note": "Its form is shallow in r²SCAN, and may ionise in a larger cell. Its form leaves a lasting rearrangement of the film. Its form is of a sort that in HSE06 is almost never as stable as charge +1, except in Ga-rich films with no In.", "r²SCAN": 6.0, "LAK": 6.33, "HSE06": 6.04}, {"member": "cell 3, site 78, O 132 (Zn3)", "note": "Its form leaves a lasting rearrangement of the film. Its form lies over another that a wider search found at its site. Its form is of a sort that in HSE06 is almost never as stable as charge +1, except in Ga-rich films with no In.", "r²SCAN": 6.11, "LAK": 6.48, "HSE06": 6.15}, {"member": "cell 3, site 88, O 88 (Zn3)", "note": "Its form is shallow in r²SCAN, and may ionise in a larger cell. Its form lies over another that a wider search found at its site. Its form is of a sort that in HSE06 is almost never as stable as charge +1, except in Ga-rich films with no In.", "r²SCAN": 4.31, "LAK": 4.49, "HSE06": 4.35}, {"member": "cell 4, site 113, O 112 (Zn3)", "note": "Its form leaves a lasting rearrangement of the film. Its form is of a sort that in HSE06 is almost never as stable as charge +1, except in Ga-rich films with no In.", "r²SCAN": 4.08, "LAK": 4.47, "HSE06": 4.15}, {"member": "cell 4, site 115, O 135 (Zn2)", "note": "Its form is shallow in r²SCAN, and may ionise in a larger cell. Its form is of a sort that in HSE06 is almost never as stable as charge +1, except in Ga-rich films with no In.", "r²SCAN": 4.3, "LAK": 4.44, "HSE06": 4.36}, {"member": "cell 4, site 76, O 89 (InZn2)", "note": "Its form is shallow in r²SCAN, and may ionise in a larger cell. Its form is of a sort that in HSE06 is almost never as stable as charge +1, except in Ga-rich films with no In.", "r²SCAN": 3.47, "LAK": 3.91, "HSE06": 3.46}, {"member": "cell 4, site 79, O 79 (Zn3)", "note": "Its form is shallow in r²SCAN, and may ionise in a larger cell. Its form leaves a lasting rearrangement of the film. Its form is of a sort that in HSE06 is almost never as stable as charge +1, except in Ga-rich films with no In.", "r²SCAN": 6.01, "LAK": 6.28, "HSE06": 6.06}, {"member": "cell 5, site 104, O 90 (Zn3)", "note": "Its form is shallow in r²SCAN, and may ionise in a larger cell. Its form is of a sort that in HSE06 is almost never as stable as charge +1, except in Ga-rich films with no In.", "r²SCAN": 5.99, "LAK": 6.38, "HSE06": 5.99}, {"member": "cell 5, site 147, O 85 (InZn2)", "note": "Its form is of a sort that in HSE06 is almost never as stable as charge +1, except in Ga-rich films with no In.", "r²SCAN": 5.31, "LAK": 5.67, "HSE06": 5.33}, {"member": "cell 5, site 81, O 121 (Zn3)", "note": "Its form is shallow in r²SCAN, and may ionise in a larger cell. Its form is of a sort that in HSE06 is almost never as stable as charge +1, except in Ga-rich films with no In.", "r²SCAN": 4.68, "LAK": 4.79, "HSE06": 4.65}, {"member": "cell 5, site 98, O 120 (In2Zn)", "note": "Its form is shallow in r²SCAN, and may ionise in a larger cell. Its form leaves a lasting rearrangement of the film. Its form is of a sort that in HSE06 is almost never as stable as charge +1, except in Ga-rich films with no In.", "r²SCAN": 5.05, "LAK": 5.33, "HSE06": 5.16}, {"member": "cell 6, site 103, O 103 (Zn3)", "note": "Its form is shallow in r²SCAN, and may ionise in a larger cell. Its form leaves a lasting rearrangement of the film. Its form is of a sort that in HSE06 is almost never as stable as charge +1, except in Ga-rich films with no In.", "r²SCAN": 5.57, "LAK": 5.89, "HSE06": 5.61}, {"member": "cell 6, site 120, O 101 (InZn2)", "note": "Its form is shallow in r²SCAN, and may ionise in a larger cell. Its form leaves a lasting rearrangement of the film. Its form is of a sort that in HSE06 is almost never as stable as charge +1, except in Ga-rich films with no In.", "r²SCAN": 3.88, "LAK": 4.21, "HSE06": 4.03}, {"member": "cell 6, site 72, O 138 (InZn2)", "note": "Its form is shallow in r²SCAN, and may ionise in a larger cell. Its form is of a sort that in HSE06 is almost never as stable as charge +1, except in Ga-rich films with no In.", "r²SCAN": 3.54, "LAK": 3.93, "HSE06": 3.57}, {"member": "cell 6, site 99, O 130 (Zn2)", "note": "Its form is shallow in r²SCAN, and may ionise in a larger cell. Its form is of a sort that in HSE06 is almost never as stable as charge +1, except in Ga-rich films with no In.", "r²SCAN": 4.9, "LAK": 5.06, "HSE06": 5.04}], "agreement": {"margin": 0.02, "all methods": {"on_each_member's_sign": {"agree": 24, "disagree": 0}, "on_each_pair's_order": {"agree": 262, "disagree": 7, "too_close_to_tell": 7}}, "LAK against r²SCAN": {"on_each_member's_sign": {"agree": 24, "disagree": 0}, "on_each_pair's_order": {"agree": 263, "disagree": 5, "too_close_to_tell": 8}, "mean_difference": 0.281, "mean_absolute_difference_as_percent_of_the_mean_size": 5.8, "mean_absolute_difference_in_changes_between_members_as_percent_of_their_mean_size": 10.8}, "HSE06 against r²SCAN": {"on_each_member's_sign": {"agree": 24, "disagree": 0}, "on_each_pair's_order": {"agree": 269, "disagree": 0, "too_close_to_tell": 7}, "mean_difference": 0.0517, "mean_absolute_difference_as_percent_of_the_mean_size": 1.2, "mean_absolute_difference_in_changes_between_members_as_percent_of_their_mean_size": 4.6}}}, {"quantity": "the size of ⁶⁷Zn's C_Q at the most changed metal within 4 Å at charge +1, in MHz", "methods_and_checks": ["Plane-wave PAW DFT in VASP 6.6.1, with the potentials In_d, Ga_d_GW, Zn, O and H, at 450 eV, in a periodic amorphous cell of about 72 metal atoms, made self-consistent at the one k-point (¼, ¼, ¼). Each run begins with a rough one in PBEsol, which in a charged cell gives a BRMIX warning, as it starts from neutral atoms. Every run is a single point at a structure that r²SCAN relaxed in our DFT code, in a cell that a learned potential had quenched. A defect's structure is a minimum from a search about one site. It needn't be the lowest there, nor its charge the stable one. The cell has one defect for about 100 O, and a uniform background cancels any charge. Its O are matched to the perfect film's by the least movement, which also names any vacant site, and a distance from the defect is from the nearest of that site and its H. r²SCAN and LAK are meta-GGAs, and HSE06 is a screened hybrid. A quadrupole coupling, as NMR sees it, is C_Q = eQV_zz/h, where V_zz is the largest principal value in size of the electric field gradient at the nucleus, with the atoms at rest and no spin. η is that tensor's asymmetry, from 0 to 1, and near 1 the sign of C_Q means little. Q is 2.85783 for ²H, −25.58 for ¹⁷O, 772 for ¹¹⁵In, 107 for ⁷¹Ga and 122 for ⁶⁷Zn, in mb (Pyykkö, Mol. Phys. 116, 1328, 2018), the last good to 8%. The cores are frozen, so their polarisation is left out. The atoms described are any H, any hydroxyl's O, the nearest metal to any H on metal and, where electrons are trapped, the nearby metal or pair of metals whose spheres gain most s electrons in r²SCAN. Beside an H, those must also match the metals that hold the electrons in our DFT code. If that leaves no O or no metal, the most changed one is added, which is that within 4 Å whose 1s level the defect moves most, up or down. In, Ga and Zn count as bonded to O within 2.65, 2.35 and 2.5 Å, and to H within 2.45, 2.2 and 2.25, and H to O within 1.3. Against PySCF's r²SCAN with all electrons in 11 small molecules, the gradients at In, Ga and Zn were on average 10 to 12% too small with the usual potentials, and 2 to 4% with semicore ones, which free the next s and p shells. With either they were about 4% too small at O, and 3% too large at H. In four cells of amorphous InGaZnO₄, semicore potentials raised In's by 10%, Ga's by 9% and Zn's by 4%. No value here is corrected for that. In five defects' cells with the usual potentials, a cutoff of 600 eV or four k-points moved an element's in r²SCAN by under 1% on average. No larger cell was tried, and no second code has repeated a film. Against seven measured couplings of Zn, Ga and O in crystalline oxides and hydroxides, r²SCAN's median miss was 20%, which misses our bar of 15%, LAK's 20% and HSE06's 18%. r²SCAN's were 20 to 26% too small at three Ga, 43% at the one Zn, and up to 17% too large at three O. With semicore potentials, which we tried afterwards, its median miss was 18%. We found none at In or H, or in a film."], "members": [{"member": "cell 1, site 129, Zn 39 (4 O)", "r²SCAN": 11.3, "LAK": 11.5, "HSE06": 12.1}, {"member": "cell 1, site 131, Zn 37 (4 O)", "note": "Its form leaves a lasting rearrangement of the film. Its form lies over another that a wider search found at its site.", "r²SCAN": 17.2, "LAK": 17.7, "HSE06": 17.8}, {"member": "cell 1, site 131, from a later search, Zn 15 (4 O)", "note": "Its form leaves a lasting rearrangement of the film. Its form lies over another that a wider search found at its site.", "r²SCAN": 20.0, "LAK": 20.3, "HSE06": 20.4}, {"member": "cell 1, site 148, Zn 62 (4 O)", "note": "Its form leaves a lasting rearrangement of the film. Its form lies over another that a wider search found at its site.", "r²SCAN": 16.8, "LAK": 17.1, "HSE06": 17.2}, {"member": "cell 1, site 148, from a later search, Zn 62 (4 O)", "note": "Its form leaves a lasting rearrangement of the film.", "r²SCAN": 15.3, "LAK": 15.6, "HSE06": 15.6}, {"member": "cell 2, site 101, Zn 41 (4 O)", "r²SCAN": 17.8, "LAK": 18.4, "HSE06": 18.3}, {"member": "cell 2, site 143, Zn 12 (4 O)", "note": "Its form leaves a lasting rearrangement of the film.", "r²SCAN": 14.4, "LAK": 14.7, "HSE06": 14.7}, {"member": "cell 2, site 79, Zn 56 (4 O)", "r²SCAN": 16.9, "LAK": 17.2, "HSE06": 17.6}, {"member": "cell 2, site 94, Zn 38 (3 O)", "note": "Its form leaves a lasting rearrangement of the film. Its form lies over another that a wider search found at its site.", "r²SCAN": 50.1, "LAK": 51.2, "HSE06": 50.8}, {"member": "cell 3, site 128, Zn 14 (4 O)", "note": "Its form leaves a lasting rearrangement of the film.", "r²SCAN": 14.5, "LAK": 14.8, "HSE06": 15.0}, {"member": "cell 3, site 145, Zn 53 (3 O)", "note": "Its form lies over another that a wider search found at its site.", "r²SCAN": 58.0, "LAK": 59.0, "HSE06": 58.8}, {"member": "cell 3, site 88, Zn 42 (4 O)", "note": "Its form leaves a lasting rearrangement of the film. Its form lies over another that a wider search found at its site.", "r²SCAN": 21.6, "LAK": 21.9, "HSE06": 21.8}, {"member": "cell 3, site 88, from a later search, Zn 55 (4 O)", "r²SCAN": 40.6, "LAK": 41.1, "HSE06": 42.5}, {"member": "cell 4, site 113, Zn 70 (4 O)", "r²SCAN": 13.3, "LAK": 13.6, "HSE06": 13.5}, {"member": "cell 4, site 115, Zn 56 (4 O)", "note": "Its form leaves a lasting rearrangement of the film.", "r²SCAN": 17.0, "LAK": 17.4, "HSE06": 17.3}, {"member": "cell 4, site 76, Zn 55 (4 O)", "r²SCAN": 15.6, "LAK": 16.0, "HSE06": 16.2}, {"member": "cell 4, site 79, Zn 42 (5 O)", "r²SCAN": 27.7, "LAK": 28.0, "HSE06": 29.0}, {"member": "cell 5, site 104, Zn 30 (4 O)", "r²SCAN": 18.5, "LAK": 19.1, "HSE06": 19.1}, {"member": "cell 5, site 147, Zn 70 (4 O)", "r²SCAN": 25.4, "LAK": 25.8, "HSE06": 26.7}, {"member": "cell 5, site 81, Zn 63 (3 O)", "note": "Its form leaves a lasting rearrangement of the film. Its form lies over another that a wider search found at its site.", "r²SCAN": 56.3, "LAK": 57.0, "HSE06": 57.3}, {"member": "cell 5, site 98, Zn 40 (4 O)", "r²SCAN": 31.7, "LAK": 32.7, "HSE06": 32.2}, {"member": "cell 6, site 103, Zn 23 (4 O)", "note": "Its form leaves a lasting rearrangement of the film.", "r²SCAN": 37.4, "LAK": 38.3, "HSE06": 38.4}, {"member": "cell 6, site 120, Zn 41 (4 O)", "r²SCAN": 11.7, "LAK": 12.0, "HSE06": 11.9}, {"member": "cell 6, site 72, Zn 70 (4 O)", "r²SCAN": 44.6, "LAK": 45.5, "HSE06": 45.2}, {"member": "cell 6, site 99, Zn 36 (4 O)", "r²SCAN": 20.7, "LAK": 21.2, "HSE06": 21.8}], "agreement": {"margin": 0.2, "all methods": {"on_each_member's_sign": {"agree": 25, "disagree": 0}, "on_each_pair's_order": {"agree": 292, "disagree": 0, "too_close_to_tell": 8}}, "LAK against r²SCAN": {"on_each_member's_sign": {"agree": 25, "disagree": 0}, "on_each_pair's_order": {"agree": 295, "disagree": 0, "too_close_to_tell": 5}, "mean_difference": 0.508, "mean_absolute_difference_as_percent_of_the_mean_size": 2.0, "mean_absolute_difference_in_changes_between_members_as_percent_of_their_mean_size": 1.9}, "HSE06 against r²SCAN": {"on_each_member's_sign": {"agree": 25, "disagree": 0}, "on_each_pair's_order": {"agree": 292, "disagree": 0, "too_close_to_tell": 8}, "mean_difference": 0.672, "mean_absolute_difference_as_percent_of_the_mean_size": 2.6, "mean_absolute_difference_in_changes_between_members_as_percent_of_their_mean_size": 3.0}}}, {"quantity": "the size of ⁶⁷Zn's C_Q at a metal with a share of the trapped electrons at charge −1 (with two electrons trapped on metals), in MHz", "methods_and_checks": ["Plane-wave PAW DFT in VASP 6.6.1, with the potentials In_d, Ga_d_GW, Zn, O and H, at 450 eV, in a periodic amorphous cell of about 72 metal atoms, made self-consistent at the one k-point (¼, ¼, ¼). Each run begins with a rough one in PBEsol, which in a charged cell gives a BRMIX warning, as it starts from neutral atoms. Every run is a single point at a structure that r²SCAN relaxed in our DFT code, in a cell that a learned potential had quenched. A defect's structure is a minimum from a search about one site. It needn't be the lowest there, nor its charge the stable one. The cell has one defect for about 100 O, and a uniform background cancels any charge. Its O are matched to the perfect film's by the least movement, which also names any vacant site, and a distance from the defect is from the nearest of that site and its H. r²SCAN and LAK are meta-GGAs, and HSE06 is a screened hybrid. A quadrupole coupling, as NMR sees it, is C_Q = eQV_zz/h, where V_zz is the largest principal value in size of the electric field gradient at the nucleus, with the atoms at rest and no spin. η is that tensor's asymmetry, from 0 to 1, and near 1 the sign of C_Q means little. Q is 2.85783 for ²H, −25.58 for ¹⁷O, 772 for ¹¹⁵In, 107 for ⁷¹Ga and 122 for ⁶⁷Zn, in mb (Pyykkö, Mol. Phys. 116, 1328, 2018), the last good to 8%. The cores are frozen, so their polarisation is left out. The atoms described are any H, any hydroxyl's O, the nearest metal to any H on metal and, where electrons are trapped, the nearby metal or pair of metals whose spheres gain most s electrons in r²SCAN. Beside an H, those must also match the metals that hold the electrons in our DFT code. If that leaves no O or no metal, the most changed one is added, which is that within 4 Å whose 1s level the defect moves most, up or down. In, Ga and Zn count as bonded to O within 2.65, 2.35 and 2.5 Å, and to H within 2.45, 2.2 and 2.25, and H to O within 1.3. Against PySCF's r²SCAN with all electrons in 11 small molecules, the gradients at In, Ga and Zn were on average 10 to 12% too small with the usual potentials, and 2 to 4% with semicore ones, which free the next s and p shells. With either they were about 4% too small at O, and 3% too large at H. In four cells of amorphous InGaZnO₄, semicore potentials raised In's by 10%, Ga's by 9% and Zn's by 4%. No value here is corrected for that. In five defects' cells with the usual potentials, a cutoff of 600 eV or four k-points moved an element's in r²SCAN by under 1% on average. No larger cell was tried, and no second code has repeated a film. Against seven measured couplings of Zn, Ga and O in crystalline oxides and hydroxides, r²SCAN's median miss was 20%, which misses our bar of 15%, LAK's 20% and HSE06's 18%. r²SCAN's were 20 to 26% too small at three Ga, 43% at the one Zn, and up to 17% too large at three O. With semicore potentials, which we tried afterwards, its median miss was 18%. We found none at In or H, or in a film."], "members": [{"member": "cell 1, site 129, Zn 43 (3 O)", "note": "Its form is of a sort that in HSE06 is almost never as stable as charge +1, except in Ga-rich films with no In.", "r²SCAN": 20.3, "LAK": 21.3, "HSE06": 21.0}, {"member": "cell 1, site 131, Zn 38 (3 O)", "note": "Its form is shallow in r²SCAN, and may ionise in a larger cell. Its form leaves a lasting rearrangement of the film. Its form is of a sort that in HSE06 is almost never as stable as charge +1, except in Ga-rich films with no In.", "r²SCAN": 16.3, "LAK": 16.3, "HSE06": 16.3}, {"member": "cell 1, site 141, Zn 26 (3 O)", "note": "Its form is shallow in r²SCAN, and may ionise in a larger cell. Its form is of a sort that in HSE06 is almost never as stable as charge +1, except in Ga-rich films with no In.", "r²SCAN": 10.6, "LAK": 11.6, "HSE06": 11.6}, {"member": "cell 1, site 141, Zn 52 (3 O)", "note": "Its form is shallow in r²SCAN, and may ionise in a larger cell. Its form is of a sort that in HSE06 is almost never as stable as charge +1, except in Ga-rich films with no In.", "r²SCAN": 32.3, "LAK": 33.5, "HSE06": 33.7}, {"member": "cell 1, site 148, Zn 62 (3 O)", "note": "Its form leaves a lasting rearrangement of the film. Its form lies over another that a wider search found at its site. Its form is of a sort that in HSE06 is almost never as stable as charge +1, except in Ga-rich films with no In.", "r²SCAN": 7.7, "LAK": 7.8, "HSE06": 7.8}, {"member": "cell 2, site 101, Zn 41 (3 O)", "note": "Its form is shallow in r²SCAN, and may ionise in a larger cell. Its form lies over another that a wider search found at its site. Its form is of a sort that in HSE06 is almost never as stable as charge +1, except in Ga-rich films with no In.", "r²SCAN": 23.4, "LAK": 24.6, "HSE06": 25.0}, {"member": "cell 2, site 101, Zn 60 (3 O)", "note": "Its form is shallow in r²SCAN, and may ionise in a larger cell. Its form lies over another that a wider search found at its site. Its form is of a sort that in HSE06 is almost never as stable as charge +1, except in Ga-rich films with no In.", "r²SCAN": 15.0, "LAK": 14.6, "HSE06": 15.5}, {"member": "cell 2, site 143, Zn 29 (3 O)", "note": "Its form is shallow in r²SCAN, and may ionise in a larger cell. Its form leaves a lasting rearrangement of the film. Its form is of a sort that in HSE06 is almost never as stable as charge +1, except in Ga-rich films with no In.", "r²SCAN": 27.4, "LAK": 27.0, "HSE06": 28.0}, {"member": "cell 2, site 79, Zn 34 (3 O)", "note": "Its form is shallow in r²SCAN, and may ionise in a larger cell. Its form is of a sort that in HSE06 is almost never as stable as charge +1, except in Ga-rich films with no In.", "r²SCAN": 19.1, "LAK": 18.7, "HSE06": 19.2}, {"member": "cell 2, site 94, Zn 39 (3 O)", "note": "Its form is shallow in r²SCAN, and may ionise in a larger cell. Its form is of a sort that in HSE06 is almost never as stable as charge +1, except in Ga-rich films with no In.", "r²SCAN": 7.5, "LAK": 7.8, "HSE06": 7.8}, {"member": "cell 3, site 128, Zn 44 (3 O)", "note": "Its form is shallow in r²SCAN, and may ionise in a larger cell. Its form leaves a lasting rearrangement of the film. Its form lies over another that a wider search found at its site. Its form is of a sort that in HSE06 is almost never as stable as charge +1, except in Ga-rich films with no In.", "r²SCAN": 12.4, "LAK": 12.5, "HSE06": 12.8}, {"member": "cell 3, site 145, Zn 53 (3 O)", "note": "Its form is shallow in r²SCAN, and may ionise in a larger cell. Its form leaves a lasting rearrangement of the film. Its form is of a sort that in HSE06 is almost never as stable as charge +1, except in Ga-rich films with no In.", "r²SCAN": 16.6, "LAK": 17.4, "HSE06": 18.1}, {"member": "cell 3, site 145, Zn 66 (3 O)", "note": "Its form is shallow in r²SCAN, and may ionise in a larger cell. Its form leaves a lasting rearrangement of the film. Its form is of a sort that in HSE06 is almost never as stable as charge +1, except in Ga-rich films with no In.", "r²SCAN": 33.5, "LAK": 34.4, "HSE06": 35.0}, {"member": "cell 3, site 88, Zn 13 (2 O)", "note": "Its form is shallow in r²SCAN, and may ionise in a larger cell. Its form lies over another that a wider search found at its site. Its form is of a sort that in HSE06 is almost never as stable as charge +1, except in Ga-rich films with no In.", "r²SCAN": 41.5, "LAK": 42.5, "HSE06": 42.3}, {"member": "cell 3, site 88, Zn 63 (3 O)", "note": "Its form is shallow in r²SCAN, and may ionise in a larger cell. Its form lies over another that a wider search found at its site. Its form is of a sort that in HSE06 is almost never as stable as charge +1, except in Ga-rich films with no In.", "r²SCAN": 23.7, "LAK": 24.5, "HSE06": 24.7}, {"member": "cell 4, site 113, Zn 35 (2 O)", "note": "Its form leaves a lasting rearrangement of the film. Its form is of a sort that in HSE06 is almost never as stable as charge +1, except in Ga-rich films with no In.", "r²SCAN": 44.4, "LAK": 45.1, "HSE06": 45.9}, {"member": "cell 4, site 115, Zn 57 (3 O)", "note": "Its form is shallow in r²SCAN, and may ionise in a larger cell. Its form is of a sort that in HSE06 is almost never as stable as charge +1, except in Ga-rich films with no In.", "r²SCAN": 23.1, "LAK": 22.9, "HSE06": 22.9}, {"member": "cell 4, site 76, Zn 63 (3 O)", "note": "Its form is shallow in r²SCAN, and may ionise in a larger cell. Its form is of a sort that in HSE06 is almost never as stable as charge +1, except in Ga-rich films with no In.", "r²SCAN": 17.7, "LAK": 18.3, "HSE06": 18.2}, {"member": "cell 4, site 79, Zn 58 (3 O)", "note": "Its form is shallow in r²SCAN, and may ionise in a larger cell. Its form leaves a lasting rearrangement of the film. Its form is of a sort that in HSE06 is almost never as stable as charge +1, except in Ga-rich films with no In.", "r²SCAN": 13.4, "LAK": 14.1, "HSE06": 14.0}, {"member": "cell 5, site 104, Zn 60 (3 O)", "note": "Its form is shallow in r²SCAN, and may ionise in a larger cell. Its form is of a sort that in HSE06 is almost never as stable as charge +1, except in Ga-rich films with no In.", "r²SCAN": 12.6, "LAK": 12.3, "HSE06": 12.5}, {"member": "cell 5, site 147, Zn 26 (2 O)", "note": "Its form is of a sort that in HSE06 is almost never as stable as charge +1, except in Ga-rich films with no In.", "r²SCAN": 44.4, "LAK": 45.6, "HSE06": 45.4}, {"member": "cell 5, site 147, Zn 53 (3 O)", "note": "Its form is of a sort that in HSE06 is almost never as stable as charge +1, except in Ga-rich films with no In.", "r²SCAN": 9.0, "LAK": 9.6, "HSE06": 9.7}, {"member": "cell 5, site 81, Zn 26 (2 O)", "note": "Its form is shallow in r²SCAN, and may ionise in a larger cell. Its form is of a sort that in HSE06 is almost never as stable as charge +1, except in Ga-rich films with no In.", "r²SCAN": 40.7, "LAK": 41.5, "HSE06": 41.5}, {"member": "cell 5, site 81, Zn 53 (3 O)", "note": "Its form is shallow in r²SCAN, and may ionise in a larger cell. Its form is of a sort that in HSE06 is almost never as stable as charge +1, except in Ga-rich films with no In.", "r²SCAN": 9.4, "LAK": 9.8, "HSE06": 9.8}, {"member": "cell 5, site 98, Zn 26 (2 O)", "note": "Its form is shallow in r²SCAN, and may ionise in a larger cell. Its form leaves a lasting rearrangement of the film. Its form is of a sort that in HSE06 is almost never as stable as charge +1, except in Ga-rich films with no In.", "r²SCAN": 38.4, "LAK": 39.9, "HSE06": 40.4}, {"member": "cell 6, site 103, Zn 16 (3 O)", "note": "Its form is shallow in r²SCAN, and may ionise in a larger cell. Its form leaves a lasting rearrangement of the film. Its form is of a sort that in HSE06 is almost never as stable as charge +1, except in Ga-rich films with no In.", "r²SCAN": 15.4, "LAK": 15.7, "HSE06": 15.8}, {"member": "cell 6, site 120, Zn 60 (3 O)", "note": "Its form is shallow in r²SCAN, and may ionise in a larger cell. Its form leaves a lasting rearrangement of the film. Its form is of a sort that in HSE06 is almost never as stable as charge +1, except in Ga-rich films with no In.", "r²SCAN": 21.4, "LAK": 21.9, "HSE06": 21.9}, {"member": "cell 6, site 72, Zn 27 (3 O)", "note": "Its form is shallow in r²SCAN, and may ionise in a larger cell. Its form is of a sort that in HSE06 is almost never as stable as charge +1, except in Ga-rich films with no In.", "r²SCAN": 22.2, "LAK": 22.0, "HSE06": 22.5}, {"member": "cell 6, site 72, Zn 70 (2 O)", "note": "Its form is shallow in r²SCAN, and may ionise in a larger cell. Its form is of a sort that in HSE06 is almost never as stable as charge +1, except in Ga-rich films with no In.", "r²SCAN": 41.7, "LAK": 42.5, "HSE06": 43.9}, {"member": "cell 6, site 99, Zn 58 (3 O)", "note": "Its form is shallow in r²SCAN, and may ionise in a larger cell. Its form is of a sort that in HSE06 is almost never as stable as charge +1, except in Ga-rich films with no In.", "r²SCAN": 11.6, "LAK": 12.4, "HSE06": 12.6}], "agreement": {"margin": 0.2, "all methods": {"on_each_member's_sign": {"agree": 30, "disagree": 0}, "on_each_pair's_order": {"agree": 425, "disagree": 2, "too_close_to_tell": 8}}, "LAK against r²SCAN": {"on_each_member's_sign": {"agree": 30, "disagree": 0}, "on_each_pair's_order": {"agree": 426, "disagree": 0, "too_close_to_tell": 9}, "mean_difference": 0.513, "mean_absolute_difference_as_percent_of_the_mean_size": 2.9, "mean_absolute_difference_in_changes_between_members_as_percent_of_their_mean_size": 4.7}, "HSE06 against r²SCAN": {"on_each_member's_sign": {"agree": 30, "disagree": 0}, "on_each_pair's_order": {"agree": 426, "disagree": 1, "too_close_to_tell": 8}, "mean_difference": 0.77, "mean_absolute_difference_as_percent_of_the_mean_size": 3.5, "mean_absolute_difference_in_changes_between_members_as_percent_of_their_mean_size": 5.2}}}, {"quantity": "the size of ⁶⁷Zn's C_Q at the nearest metal to an H on metal at charge −1, in MHz", "methods_and_checks": ["Plane-wave PAW DFT in VASP 6.6.1, with the potentials In_d, Ga_d_GW, Zn, O and H, at 450 eV, in a periodic amorphous cell of about 72 metal atoms, made self-consistent at the one k-point (¼, ¼, ¼). Each run begins with a rough one in PBEsol, which in a charged cell gives a BRMIX warning, as it starts from neutral atoms. Every run is a single point at a structure that r²SCAN relaxed in our DFT code, in a cell that a learned potential had quenched. A defect's structure is a minimum from a search about one site. It needn't be the lowest there, nor its charge the stable one. The cell has one defect for about 100 O, and a uniform background cancels any charge. Its O are matched to the perfect film's by the least movement, which also names any vacant site, and a distance from the defect is from the nearest of that site and its H. r²SCAN and LAK are meta-GGAs, and HSE06 is a screened hybrid. A quadrupole coupling, as NMR sees it, is C_Q = eQV_zz/h, where V_zz is the largest principal value in size of the electric field gradient at the nucleus, with the atoms at rest and no spin. η is that tensor's asymmetry, from 0 to 1, and near 1 the sign of C_Q means little. Q is 2.85783 for ²H, −25.58 for ¹⁷O, 772 for ¹¹⁵In, 107 for ⁷¹Ga and 122 for ⁶⁷Zn, in mb (Pyykkö, Mol. Phys. 116, 1328, 2018), the last good to 8%. The cores are frozen, so their polarisation is left out. The atoms described are any H, any hydroxyl's O, the nearest metal to any H on metal and, where electrons are trapped, the nearby metal or pair of metals whose spheres gain most s electrons in r²SCAN. Beside an H, those must also match the metals that hold the electrons in our DFT code. If that leaves no O or no metal, the most changed one is added, which is that within 4 Å whose 1s level the defect moves most, up or down. In, Ga and Zn count as bonded to O within 2.65, 2.35 and 2.5 Å, and to H within 2.45, 2.2 and 2.25, and H to O within 1.3. Against PySCF's r²SCAN with all electrons in 11 small molecules, the gradients at In, Ga and Zn were on average 10 to 12% too small with the usual potentials, and 2 to 4% with semicore ones, which free the next s and p shells. With either they were about 4% too small at O, and 3% too large at H. In four cells of amorphous InGaZnO₄, semicore potentials raised In's by 10%, Ga's by 9% and Zn's by 4%. No value here is corrected for that. In five defects' cells with the usual potentials, a cutoff of 600 eV or four k-points moved an element's in r²SCAN by under 1% on average. No larger cell was tried, and no second code has repeated a film. Against seven measured couplings of Zn, Ga and O in crystalline oxides and hydroxides, r²SCAN's median miss was 20%, which misses our bar of 15%, LAK's 20% and HSE06's 18%. r²SCAN's were 20 to 26% too small at three Ga, 43% at the one Zn, and up to 17% too large at three O. With semicore potentials, which we tried afterwards, its median miss was 18%. We found none at In or H, or in a film."], "members": [{"member": "cell 1, site 129, Zn 43 (4 O and 1 H)", "note": "Its form is of a sort that usually isn't the lowest at this charge.", "r²SCAN": 29.8, "LAK": 30.6, "HSE06": 31.4}, {"member": "cell 1, site 131, Zn 68 (3 O and 1 H)", "note": "Its form is of a sort that usually isn't the lowest at this charge.", "r²SCAN": 15.1, "LAK": 15.2, "HSE06": 15.6}, {"member": "cell 1, site 141, Zn 19 (3 O and 1 H)", "note": "Its form is of a sort that usually isn't the lowest at this charge.", "r²SCAN": 18.1, "LAK": 18.5, "HSE06": 18.8}, {"member": "cell 1, site 148, Zn 34 (3 O and 1 H)", "note": "Its form is of a sort that usually isn't the lowest at this charge.", "r²SCAN": 7.9, "LAK": 8.1, "HSE06": 8.2}, {"member": "cell 2, site 101, Zn 41 (3 O and 1 H)", "note": "Its form lies over another that a wider search found at its site. Its form is of a sort that usually isn't the lowest at this charge.", "r²SCAN": 24.7, "LAK": 25.3, "HSE06": 26.2}, {"member": "cell 2, site 101, from a later search, Zn 48 (3 O and 1 H)", "note": "Its form is of a sort that usually isn't the lowest at this charge.", "r²SCAN": 21.7, "LAK": 22.4, "HSE06": 22.6}, {"member": "cell 2, site 143, Zn 50 (4 O and 1 H)", "note": "Its form is of a sort that usually isn't the lowest at this charge.", "r²SCAN": 29.4, "LAK": 30.2, "HSE06": 30.2}, {"member": "cell 2, site 79, Zn 42 (3 O and 1 H)", "note": "Its form is of a sort that usually isn't the lowest at this charge.", "r²SCAN": 27.1, "LAK": 27.9, "HSE06": 28.8}, {"member": "cell 2, site 94, Zn 56 (3 O and 1 H)", "note": "Its form is of a sort that usually isn't the lowest at this charge.", "r²SCAN": 20.3, "LAK": 20.7, "HSE06": 21.4}, {"member": "cell 3, site 145, Zn 53 (3 O and 1 H)", "note": "Its form leaves a lasting rearrangement of the film. Its form is of a sort that usually isn't the lowest at this charge.", "r²SCAN": 12.9, "LAK": 13.0, "HSE06": 13.2}, {"member": "cell 3, site 78, Zn 35 (3 O and 1 H)", "note": "Its form is of a sort that usually isn't the lowest at this charge.", "r²SCAN": 30.7, "LAK": 31.3, "HSE06": 31.0}, {"member": "cell 3, site 88, Zn 38 (3 O and 1 H)", "note": "Its form leaves a lasting rearrangement of the film. Its form is of a sort that usually isn't the lowest at this charge.", "r²SCAN": 19.2, "LAK": 19.7, "HSE06": 20.5}, {"member": "cell 4, site 113, Zn 20 (3 O and 1 H)", "note": "Its form is of a sort that usually isn't the lowest at this charge.", "r²SCAN": 26.4, "LAK": 27.1, "HSE06": 27.1}, {"member": "cell 4, site 115, Zn 68 (3 O and 1 H)", "note": "Its form is of a sort that usually isn't the lowest at this charge.", "r²SCAN": 8.5, "LAK": 8.5, "HSE06": 8.8}, {"member": "cell 4, site 76, Zn 51 (3 O and 1 H)", "note": "Its form is of a sort that usually isn't the lowest at this charge.", "r²SCAN": 18.4, "LAK": 18.2, "HSE06": 19.0}, {"member": "cell 4, site 79, Zn 58 (3 O and 1 H)", "note": "Its form leaves a lasting rearrangement of the film. Its form is of a sort that usually isn't the lowest at this charge.", "r²SCAN": 15.4, "LAK": 15.7, "HSE06": 15.8}, {"member": "cell 5, site 104, Zn 17 (3 O and 1 H)", "note": "Its form leaves a lasting rearrangement of the film. Its form is of a sort that usually isn't the lowest at this charge.", "r²SCAN": 22.5, "LAK": 22.5, "HSE06": 23.5}, {"member": "cell 5, site 81, Zn 53 (3 O and 1 H)", "note": "Its form is of a sort that usually isn't the lowest at this charge.", "r²SCAN": 12.4, "LAK": 12.5, "HSE06": 12.5}, {"member": "cell 6, site 103, Zn 71 (3 O and 1 H)", "note": "Its form leaves a lasting rearrangement of the film. Its form is of a sort that usually isn't the lowest at this charge. Its form relaxes to another structure in HSE06.", "r²SCAN": 20.0, "LAK": 20.5, "HSE06": 20.5}, {"member": "cell 6, site 120, Zn 48 (3 O and 1 H)", "note": "Its form is of a sort that usually isn't the lowest at this charge.", "r²SCAN": 21.1, "LAK": 21.2, "HSE06": 21.3}, {"member": "cell 6, site 72, Zn 30 (4 O and 1 H)", "note": "Its form is of a sort that usually isn't the lowest at this charge.", "r²SCAN": 16.1, "LAK": 16.7, "HSE06": 16.6}, {"member": "cell 6, site 99, Zn 27 (3 O and 1 H)", "note": "Its form is of a sort that usually isn't the lowest at this charge.", "r²SCAN": 12.1, "LAK": 12.5, "HSE06": 12.7}], "agreement": {"margin": 0.2, "all methods": {"on_each_member's_sign": {"agree": 22, "disagree": 0}, "on_each_pair's_order": {"agree": 223, "disagree": 2, "too_close_to_tell": 6}}, "LAK against r²SCAN": {"on_each_member's_sign": {"agree": 22, "disagree": 0}, "on_each_pair's_order": {"agree": 227, "disagree": 1, "too_close_to_tell": 3}, "mean_difference": 0.386, "mean_absolute_difference_as_percent_of_the_mean_size": 2.1, "mean_absolute_difference_in_changes_between_members_as_percent_of_their_mean_size": 4.5}, "HSE06 against r²SCAN": {"on_each_member's_sign": {"agree": 22, "disagree": 0}, "on_each_pair's_order": {"agree": 225, "disagree": 1, "too_close_to_tell": 5}, "mean_difference": 0.723, "mean_absolute_difference_as_percent_of_the_mean_size": 3.7, "mean_absolute_difference_in_changes_between_members_as_percent_of_their_mean_size": 6.8}}}, {"quantity": "the size of ¹¹⁵In's C_Q at the most changed metal within 4 Å at charge +1, in MHz", "methods_and_checks": ["Plane-wave PAW DFT in VASP 6.6.1, with the potentials In_d, Ga_d_GW, Zn, O and H, at 450 eV, in a periodic amorphous cell of about 72 metal atoms, made self-consistent at the one k-point (¼, ¼, ¼). Each run begins with a rough one in PBEsol, which in a charged cell gives a BRMIX warning, as it starts from neutral atoms. Every run is a single point at a structure that r²SCAN relaxed in our DFT code, in a cell that a learned potential had quenched. A defect's structure is a minimum from a search about one site. It needn't be the lowest there, nor its charge the stable one. The cell has one defect for about 100 O, and a uniform background cancels any charge. Its O are matched to the perfect film's by the least movement, which also names any vacant site, and a distance from the defect is from the nearest of that site and its H. r²SCAN and LAK are meta-GGAs, and HSE06 is a screened hybrid. A quadrupole coupling, as NMR sees it, is C_Q = eQV_zz/h, where V_zz is the largest principal value in size of the electric field gradient at the nucleus, with the atoms at rest and no spin. η is that tensor's asymmetry, from 0 to 1, and near 1 the sign of C_Q means little. Q is 2.85783 for ²H, −25.58 for ¹⁷O, 772 for ¹¹⁵In, 107 for ⁷¹Ga and 122 for ⁶⁷Zn, in mb (Pyykkö, Mol. Phys. 116, 1328, 2018), the last good to 8%. The cores are frozen, so their polarisation is left out. The atoms described are any H, any hydroxyl's O, the nearest metal to any H on metal and, where electrons are trapped, the nearby metal or pair of metals whose spheres gain most s electrons in r²SCAN. Beside an H, those must also match the metals that hold the electrons in our DFT code. If that leaves no O or no metal, the most changed one is added, which is that within 4 Å whose 1s level the defect moves most, up or down. In, Ga and Zn count as bonded to O within 2.65, 2.35 and 2.5 Å, and to H within 2.45, 2.2 and 2.25, and H to O within 1.3. Against PySCF's r²SCAN with all electrons in 11 small molecules, the gradients at In, Ga and Zn were on average 10 to 12% too small with the usual potentials, and 2 to 4% with semicore ones, which free the next s and p shells. With either they were about 4% too small at O, and 3% too large at H. In four cells of amorphous InGaZnO₄, semicore potentials raised In's by 10%, Ga's by 9% and Zn's by 4%. No value here is corrected for that. In five defects' cells with the usual potentials, a cutoff of 600 eV or four k-points moved an element's in r²SCAN by under 1% on average. No larger cell was tried, and no second code has repeated a film. Against seven measured couplings of Zn, Ga and O in crystalline oxides and hydroxides, r²SCAN's median miss was 20%, which misses our bar of 15%, LAK's 20% and HSE06's 18%. r²SCAN's were 20 to 26% too small at three Ga, 43% at the one Zn, and up to 17% too large at three O. With semicore potentials, which we tried afterwards, its median miss was 18%. We found none at In or H, or in a film."], "members": [{"member": "cell 1, site 141, In 10 (5 O)", "note": "Its form leaves a lasting rearrangement of the film.", "r²SCAN": 224.0, "LAK": 223.0, "HSE06": 236.0}, {"member": "cell 3, site 78, In 3 (6 O)", "note": "Its form lies over another that a wider search found at its site.", "r²SCAN": 339.0, "LAK": 339.0, "HSE06": 359.0}], "agreement": {"margin": 2.0, "all methods": {"on_each_member's_sign": {"agree": 2, "disagree": 0}, "on_each_pair's_order": {"agree": 1, "disagree": 0}}, "LAK against r²SCAN": {"on_each_member's_sign": {"agree": 2, "disagree": 0}, "on_each_pair's_order": {"agree": 1, "disagree": 0}, "mean_difference": -0.5, "mean_absolute_difference_as_percent_of_the_mean_size": 0.2, "mean_absolute_difference_in_changes_between_members_as_percent_of_their_mean_size": 0.9}, "HSE06 against r²SCAN": {"on_each_member's_sign": {"agree": 2, "disagree": 0}, "on_each_pair's_order": {"agree": 1, "disagree": 0}, "mean_difference": 16.0, "mean_absolute_difference_as_percent_of_the_mean_size": 5.7, "mean_absolute_difference_in_changes_between_members_as_percent_of_their_mean_size": 7.0}}}, {"quantity": "the size of ¹¹⁵In's C_Q at the nearest metal to an H on metal at charge −1, in MHz", "methods_and_checks": ["Plane-wave PAW DFT in VASP 6.6.1, with the potentials In_d, Ga_d_GW, Zn, O and H, at 450 eV, in a periodic amorphous cell of about 72 metal atoms, made self-consistent at the one k-point (¼, ¼, ¼). Each run begins with a rough one in PBEsol, which in a charged cell gives a BRMIX warning, as it starts from neutral atoms. Every run is a single point at a structure that r²SCAN relaxed in our DFT code, in a cell that a learned potential had quenched. A defect's structure is a minimum from a search about one site. It needn't be the lowest there, nor its charge the stable one. The cell has one defect for about 100 O, and a uniform background cancels any charge. Its O are matched to the perfect film's by the least movement, which also names any vacant site, and a distance from the defect is from the nearest of that site and its H. r²SCAN and LAK are meta-GGAs, and HSE06 is a screened hybrid. A quadrupole coupling, as NMR sees it, is C_Q = eQV_zz/h, where V_zz is the largest principal value in size of the electric field gradient at the nucleus, with the atoms at rest and no spin. η is that tensor's asymmetry, from 0 to 1, and near 1 the sign of C_Q means little. Q is 2.85783 for ²H, −25.58 for ¹⁷O, 772 for ¹¹⁵In, 107 for ⁷¹Ga and 122 for ⁶⁷Zn, in mb (Pyykkö, Mol. Phys. 116, 1328, 2018), the last good to 8%. The cores are frozen, so their polarisation is left out. The atoms described are any H, any hydroxyl's O, the nearest metal to any H on metal and, where electrons are trapped, the nearby metal or pair of metals whose spheres gain most s electrons in r²SCAN. Beside an H, those must also match the metals that hold the electrons in our DFT code. If that leaves no O or no metal, the most changed one is added, which is that within 4 Å whose 1s level the defect moves most, up or down. In, Ga and Zn count as bonded to O within 2.65, 2.35 and 2.5 Å, and to H within 2.45, 2.2 and 2.25, and H to O within 1.3. Against PySCF's r²SCAN with all electrons in 11 small molecules, the gradients at In, Ga and Zn were on average 10 to 12% too small with the usual potentials, and 2 to 4% with semicore ones, which free the next s and p shells. With either they were about 4% too small at O, and 3% too large at H. In four cells of amorphous InGaZnO₄, semicore potentials raised In's by 10%, Ga's by 9% and Zn's by 4%. No value here is corrected for that. In five defects' cells with the usual potentials, a cutoff of 600 eV or four k-points moved an element's in r²SCAN by under 1% on average. No larger cell was tried, and no second code has repeated a film. Against seven measured couplings of Zn, Ga and O in crystalline oxides and hydroxides, r²SCAN's median miss was 20%, which misses our bar of 15%, LAK's 20% and HSE06's 18%. r²SCAN's were 20 to 26% too small at three Ga, 43% at the one Zn, and up to 17% too large at three O. With semicore potentials, which we tried afterwards, its median miss was 18%. We found none at In or H, or in a film."], "members": [{"member": "cell 3, site 128, In 11 (5 O and 1 H)", "note": "Its form is of a sort that usually isn't the lowest at this charge.", "r²SCAN": 164.0, "LAK": 165.0, "HSE06": 173.0}, {"member": "cell 5, site 147, In 11 (5 O and 1 H)", "note": "Its form leaves a lasting rearrangement of the film. Its form is of a sort that usually isn't the lowest at this charge.", "r²SCAN": 429.0, "LAK": 429.0, "HSE06": 451.0}], "agreement": {"margin": 2.0, "all methods": {"on_each_member's_sign": {"agree": 2, "disagree": 0}, "on_each_pair's_order": {"agree": 1, "disagree": 0}}, "LAK against r²SCAN": {"on_each_member's_sign": {"agree": 2, "disagree": 0}, "on_each_pair's_order": {"agree": 1, "disagree": 0}, "mean_difference": 0.5, "mean_absolute_difference_as_percent_of_the_mean_size": 0.2, "mean_absolute_difference_in_changes_between_members_as_percent_of_their_mean_size": 0.4}, "HSE06 against r²SCAN": {"on_each_member's_sign": {"agree": 2, "disagree": 0}, "on_each_pair's_order": {"agree": 1, "disagree": 0}, "mean_difference": 15.5, "mean_absolute_difference_as_percent_of_the_mean_size": 5.2, "mean_absolute_difference_in_changes_between_members_as_percent_of_their_mean_size": 4.9}}}]}